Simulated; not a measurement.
{"material": "Ir in Mo at 550 K", "family": "solutes at the grain boundaries of liners, plugs and other chip metals", "design": {"metal": "Mo", "solute": "Ir", "kelvin": 550}, "subject": "A solute's segregation to high-angle grain boundaries of a metal", "method": "The DFT code: r²SCAN with PAW at 420 eV and Gaussian smearing of 0.2 eV, extrapolated to none, with spin where the host is Co, and a starting spin on solutes that may keep one. One solute lies in a crystal of 96 to 128 atoms, or at one of three high-angle boundaries in a periodic bicrystal of 80 to 112. The learned potential PET-OMat (or PET-MAD, for Ti, and for O and F in Co, Mo and W) picks up to four sites at each, and DFT relaxes them. The boundaries' widths, the harmonic vibrations and the thermal expansion come from such a potential. White and Coghlan's isotherm combines the sites. Each energy is corrected, from DFT's stress, for the strain that the cell would release if the grain could swell or the boundary widen. The boundary's stiffness is the potential's.", "check_against_measurements": {"summary": "No usable free energy of one solute was found measured in any of these metals, so the checks are on others. On fourteen pairs in Cu, Ni, Al, Pt and Nb, the change between two solutes was 0.28 eV off, against 0.46 for predicting no change, and on ten in Fe it was 0.55 against 0.35, mostly since P and S were 1.1 and 0.7 eV too strong, with nearly every large change in the right direction. The measured values were about 0.6 of ours, so the error grows with the strength. Four pairs in hcp metals were checked, which is too few for a verdict. Ca and Y in Mg (−0.37 and −0.25 eV) were near the −0.32 and −0.27 that we derived from single boundaries' profiles (Mouhib 2024, whose own value from the peak is about −0.16, and Robson 2016). Co and Cr in Zr were too strong by 1.2 and 0.5 eV, against tracer diffusion's −0.07 and 0 (Corvalán Moya 2007), and the cause is unchecked. In an as-grown Ru film, which needn't be at equilibrium, one impurity that segregates in our calculation wasn't enriched at the boundaries (Wang and co-workers). Nothing checks the deepest site or the added volume, and the clean boundaries' energies, which the reports print, failed a check against hot metals, by threefold in W and Mo.", "properties": {"free energy of segregation to the boundaries": {"bar": "unchecked", "least_change_taken_as_resolved": "0.7 eV"}}, "failed": {"a clean boundary's energy": "an error in a change of 0.60 in the logarithm, against a bar of 0.30 and 0.50 for predicting no change"}}, "limits": "Three ordered boundaries stand for a polycrystal's. The sites fill independently, so solutes neither attract nor repel one another, beyond their own images 5 to 10 Å away. Whether the solute would dissolve or precipitate isn't tested. A site is set aside if the boundary rebuilds around it and stays so without the solute. In the small cell one grain can slide about 1 Å towards a solute. Such sites are kept, and their number is rough. A solute with no preference comes out near −0.05 eV, since the sites that are counted can make several monolayers. The boundaries in Ti, hcp Co and Au include twins or other boundaries of low energy, since some that are more general rebuild in the potential. r²SCAN in the DFT code gives hcp Co a fault of −75 mJ/m², against a measured 27 (Korner 1983), and magnetises Pd, which is held nonmagnetic here. The causes are unchecked. A solute with spin starts from one state in each cell, and no lower one is sought. In test cells of non-magnetic metals, of which only Cu's had a grain boundary, other starts lowered none by more than 0.13 eV, except Co in Au (0.7 eV). At the twist boundaries of Ti and hcp Co, the k-mesh lacks some of the cell's symmetry along its long axis, which the DFT code may warn of. The effect wasn't measured.", "values": [{"property": "volume that one dissolved atom adds", "value": -1.421, "unit": "Å³"}, {"property": "free energy of segregation to the boundaries", "value": -1.272, "unit": "eV"}, {"property": "segregation energy at the deepest site that was calculated", "value": -1.775, "unit": "eV"}], "free_energy_of_segregation_eV_by_kelvin": {"400": -1.32, "500": -1.288, "600": -1.255, "700": -1.22, "800": -1.184, "900": -1.147}, "report": "Mo is bcc here, with a = 3.151 Å and a bulk modulus of 271 GPa.\nIn the grain, Ir (in place of one Mo, 14 neighbours at 2.76–3.11 Å and the next at 4.45) changes the volume by -1.42 Å³, or -9% of one Mo atom's. The learned potential PET-OMat relaxed that cell, and r²SCAN relaxed it further.\nThe energy to move one Ir from the grain to each site, without vibrations, so that a negative one attracts it. The learned potential PET-OMat picked and first relaxed these sites, and r²SCAN in the DFT code relaxed them further wherever its forces asked for that. A site's number names a place in that clean boundary, and is the same for every solute in this metal. Its count can take in other sites that are nearly alike.\n  Σ3(111) tilt, clean 2.05 J/m² at 0 K:\n    -1.41 eV, counted as 11.6 sites/nm² (in place of one Mo, 0.2 Å from site 1, with like sites only 2.45 Å apart, 11 neighbours at 2.48–2.99 Å and the next at 4.10)\n    -1.12 eV, counted as 5.8 sites/nm² (in place of one Mo, 0.0 Å from site 3, 14 neighbours at 2.76–3.28 Å and the next at 4.44)\n  Σ5(310) tilt, clean 1.83 J/m² at 0 K:\n    -0.87 eV, counted as 12.7 sites/nm² (in place of one Mo, 0.1 Å from site 2, with like sites only 2.54 Å apart, 13 neighbours at 2.54–3.48 Å and the next at 4.07)\n    -0.71 eV, counted as 6.4 sites/nm² (in place of one Mo, 0.2 Å from site 1, 14 neighbours at 2.60–3.38 Å and the next at 4.03)\n    -0.63 eV, counted as 12.7 sites/nm² (in place of one Mo, 0.1 Å from site 3, 13 neighbours at 2.66–3.18 Å and the next at 4.13)\n  Σ5(210) tilt, clean 2.24 J/m² at 0 K:\n    -1.77 eV, counted as 4.5 sites/nm² (in place of one Mo, 0.2 Å from site 1, 12 neighbours at 2.54–3.13 Å and the next at 4.18)\n    -1.51 eV, counted as 4.5 sites/nm² (in place of one Mo, 0.2 Å from site 3, 12 neighbours at 2.54–3.25 Å and the next at 3.86)\n    -1.51 eV, counted as 4.5 sites/nm² (in place of one Mo, 0.2 Å from site 4, 12 neighbours at 2.52–3.25 Å and the next at 3.84)\nTo the three boundaries together, at 550 K and a quarter of a monolayer, the free energy of segregation is -1.27 eV. It would be -1.45 without the vibrations and thermal expansion, which are the learned potential's, on the structures that it relaxed.", "cells": [{"cell": "clean grain", "k_mesh": [6, 6, 6], "energy_eV": -635852.1504372944, "stress_GPa": [[0.0661, 0.0, -0.0], [0.0, 0.0661, 0.0], [-0.0, 0.0, 0.0661]], "total_site_moment_bohr_magnetons": 0.0, "start_made_by": "the ideal lattice", "start_angstrom": {"symbols": ["Mo", "Mo", "Mo", "Mo", "Mo", "Mo", "Mo", "Mo", "Mo", "Mo", "Mo", "Mo", "Mo", "Mo", "Mo", "Mo", "Mo", "Mo", "Mo", "Mo", "Mo", "Mo", "Mo", "Mo", "Mo", "Mo", "Mo", "Mo", "Mo", "Mo", "Mo", "Mo", "Mo", "Mo", "Mo", "Mo", "Mo", "Mo", "Mo", "Mo", "Mo", "Mo", "Mo", "Mo", "Mo", "Mo", "Mo", "Mo", "Mo", "Mo", "Mo", "Mo", "Mo", "Mo", "Mo", "Mo", "Mo", "Mo", "Mo", "Mo", "Mo", "Mo", "Mo", "Mo", "Mo", "Mo", "Mo", "Mo", "Mo", "Mo", "Mo", "Mo", "Mo", "Mo", "Mo", "Mo", "Mo", "Mo", "Mo", "Mo", "Mo", "Mo", "Mo", "Mo", "Mo", "Mo", "Mo", "Mo", "Mo", "Mo", "Mo", "Mo", "Mo", "Mo", "Mo", "Mo", "Mo", "Mo", "Mo", "Mo", "Mo", "Mo", "Mo", "Mo", "Mo", "Mo", "Mo", "Mo", "Mo", "Mo", "Mo", "Mo", "Mo", "Mo", "Mo", "Mo", "Mo", "Mo", "Mo", "Mo", "Mo", "Mo", "Mo", "Mo", "Mo", "Mo", "Mo", "Mo"], "cell": [[12.6044, 0.0, 0.0], [0.0, 12.6044, 0.0], [0.0, 0.0, 12.6044]], "positions": [[0.0, 0.0, 0.0], [1.57555, 1.57555, 1.57555], [0.0, 0.0, 3.1511], [1.57555, 1.57555, 4.72665], [0.0, 0.0, 6.3022], [1.57555, 1.57555, 7.87775], [0.0, 0.0, 9.4533], [1.57555, 1.57555, 11.02885], [0.0, 3.1511, 0.0], [1.57555, 4.72665, 1.57555], [0.0, 3.1511, 3.1511], [1.57555, 4.72665, 4.72665], [0.0, 3.1511, 6.3022], [1.57555, 4.72665, 7.87775], [0.0, 3.1511, 9.4533], [1.57555, 4.72665, 11.02885], [0.0, 6.3022, 0.0], [1.57555, 7.87775, 1.57555], [0.0, 6.3022, 3.1511], [1.57555, 7.87775, 4.72665], [0.0, 6.3022, 6.3022], [1.57555, 7.87775, 7.87775], [0.0, 6.3022, 9.4533], [1.57555, 7.87775, 11.02885], [0.0, 9.4533, 0.0], [1.57555, 11.02885, 1.57555], [0.0, 9.4533, 3.1511], [1.57555, 11.02885, 4.72665], [0.0, 9.4533, 6.3022], [1.57555, 11.02885, 7.87775], [0.0, 9.4533, 9.4533], [1.57555, 11.02885, 11.02885], [3.1511, 0.0, 0.0], [4.72665, 1.57555, 1.57555], [3.1511, 0.0, 3.1511], [4.72665, 1.57555, 4.72665], [3.1511, 0.0, 6.3022], [4.72665, 1.57555, 7.87775], [3.1511, 0.0, 9.4533], [4.72665, 1.57555, 11.02885], [3.1511, 3.1511, 0.0], [4.72665, 4.72665, 1.57555], [3.1511, 3.1511, 3.1511], [4.72665, 4.72665, 4.72665], [3.1511, 3.1511, 6.3022], [4.72665, 4.72665, 7.87775], [3.1511, 3.1511, 9.4533], [4.72665, 4.72665, 11.02885], [3.1511, 6.3022, 0.0], [4.72665, 7.87775, 1.57555], [3.1511, 6.3022, 3.1511], [4.72665, 7.87775, 4.72665], [3.1511, 6.3022, 6.3022], [4.72665, 7.87775, 7.87775], [3.1511, 6.3022, 9.4533], [4.72665, 7.87775, 11.02885], [3.1511, 9.4533, 0.0], [4.72665, 11.02885, 1.57555], [3.1511, 9.4533, 3.1511], [4.72665, 11.02885, 4.72665], [3.1511, 9.4533, 6.3022], [4.72665, 11.02885, 7.87775], [3.1511, 9.4533, 9.4533], [4.72665, 11.02885, 11.02885], [6.3022, 0.0, 0.0], [7.87775, 1.57555, 1.57555], [6.3022, 0.0, 3.1511], [7.87775, 1.57555, 4.72665], [6.3022, 0.0, 6.3022], [7.87775, 1.57555, 7.87775], [6.3022, 0.0, 9.4533], [7.87775, 1.57555, 11.02885], [6.3022, 3.1511, 0.0], [7.87775, 4.72665, 1.57555], [6.3022, 3.1511, 3.1511], [7.87775, 4.72665, 4.72665], [6.3022, 3.1511, 6.3022], [7.87775, 4.72665, 7.87775], [6.3022, 3.1511, 9.4533], [7.87775, 4.72665, 11.02885], [6.3022, 6.3022, 0.0], [7.87775, 7.87775, 1.57555], [6.3022, 6.3022, 3.1511], [7.87775, 7.87775, 4.72665], [6.3022, 6.3022, 6.3022], [7.87775, 7.87775, 7.87775], [6.3022, 6.3022, 9.4533], [7.87775, 7.87775, 11.02885], [6.3022, 9.4533, 0.0], [7.87775, 11.02885, 1.57555], [6.3022, 9.4533, 3.1511], [7.87775, 11.02885, 4.72665], [6.3022, 9.4533, 6.3022], [7.87775, 11.02885, 7.87775], [6.3022, 9.4533, 9.4533], [7.87775, 11.02885, 11.02885], [9.4533, 0.0, 0.0], [11.02885, 1.57555, 1.57555], [9.4533, 0.0, 3.1511], [11.02885, 1.57555, 4.72665], [9.4533, 0.0, 6.3022], [11.02885, 1.57555, 7.87775], [9.4533, 0.0, 9.4533], [11.02885, 1.57555, 11.02885], [9.4533, 3.1511, 0.0], [11.02885, 4.72665, 1.57555], [9.4533, 3.1511, 3.1511], [11.02885, 4.72665, 4.72665], [9.4533, 3.1511, 6.3022], [11.02885, 4.72665, 7.87775], [9.4533, 3.1511, 9.4533], [11.02885, 4.72665, 11.02885], [9.4533, 6.3022, 0.0], [11.02885, 7.87775, 1.57555], [9.4533, 6.3022, 3.1511], [11.02885, 7.87775, 4.72665], [9.4533, 6.3022, 6.3022], [11.02885, 7.87775, 7.87775], [9.4533, 6.3022, 9.4533], [11.02885, 7.87775, 11.02885], [9.4533, 9.4533, 0.0], [11.02885, 11.02885, 1.57555], [9.4533, 9.4533, 3.1511], [11.02885, 11.02885, 4.72665], [9.4533, 9.4533, 6.3022], [11.02885, 11.02885, 7.87775], [9.4533, 9.4533, 9.4533], [11.02885, 11.02885, 11.02885]]}, "relaxed_by_dft_angstrom": {"symbols": ["Mo", "Mo", "Mo", "Mo", "Mo", "Mo", "Mo", "Mo", "Mo", "Mo", "Mo", "Mo", "Mo", "Mo", "Mo", "Mo", "Mo", "Mo", "Mo", "Mo", "Mo", "Mo", "Mo", "Mo", "Mo", "Mo", "Mo", "Mo", "Mo", "Mo", "Mo", "Mo", "Mo", "Mo", "Mo", "Mo", "Mo", "Mo", "Mo", "Mo", "Mo", "Mo", "Mo", "Mo", "Mo", "Mo", "Mo", "Mo", "Mo", "Mo", "Mo", "Mo", "Mo", "Mo", "Mo", "Mo", "Mo", "Mo", "Mo", "Mo", "Mo", "Mo", "Mo", "Mo", "Mo", "Mo", "Mo", "Mo", "Mo", "Mo", "Mo", "Mo", "Mo", "Mo", "Mo", "Mo", "Mo", "Mo", "Mo", "Mo", "Mo", "Mo", "Mo", "Mo", "Mo", "Mo", "Mo", "Mo", "Mo", "Mo", "Mo", "Mo", "Mo", "Mo", "Mo", "Mo", "Mo", "Mo", "Mo", "Mo", "Mo", "Mo", "Mo", "Mo", "Mo", "Mo", "Mo", "Mo", "Mo", "Mo", "Mo", "Mo", "Mo", "Mo", "Mo", "Mo", "Mo", "Mo", "Mo", "Mo", "Mo", "Mo", "Mo", "Mo", "Mo", "Mo", "Mo", "Mo"], "cell": [[12.6044, 0.0, 0.0], [0.0, 12.6044, 0.0], [0.0, 0.0, 12.6044]], "positions": [[0.0, 0.0, 0.0], [1.57555, 1.57555, 1.57555], [0.0, 0.0, 3.1511], [1.57555, 1.57555, 4.72665], [0.0, 0.0, 6.3022], [1.57555, 1.57555, 7.87775], [0.0, 0.0, 9.4533], [1.57555, 1.57555, 11.02885], [0.0, 3.1511, 0.0], [1.57555, 4.72665, 1.57555], [0.0, 3.1511, 3.1511], [1.57555, 4.72665, 4.72665], [0.0, 3.1511, 6.3022], [1.57555, 4.72665, 7.87775], [0.0, 3.1511, 9.4533], [1.57555, 4.72665, 11.02885], [0.0, 6.3022, 0.0], [1.57555, 7.87775, 1.57555], [0.0, 6.3022, 3.1511], [1.57555, 7.87775, 4.72665], [0.0, 6.3022, 6.3022], [1.57555, 7.87775, 7.87775], [0.0, 6.3022, 9.4533], [1.57555, 7.87775, 11.02885], [0.0, 9.4533, 0.0], [1.57555, 11.02885, 1.57555], [0.0, 9.4533, 3.1511], [1.57555, 11.02885, 4.72665], [0.0, 9.4533, 6.3022], [1.57555, 11.02885, 7.87775], [0.0, 9.4533, 9.4533], [1.57555, 11.02885, 11.02885], [3.1511, 0.0, 0.0], [4.72665, 1.57555, 1.57555], [3.1511, 0.0, 3.1511], [4.72665, 1.57555, 4.72665], [3.1511, 0.0, 6.3022], [4.72665, 1.57555, 7.87775], [3.1511, 0.0, 9.4533], [4.72665, 1.57555, 11.02885], [3.1511, 3.1511, 0.0], [4.72665, 4.72665, 1.57555], [3.1511, 3.1511, 3.1511], [4.72665, 4.72665, 4.72665], [3.1511, 3.1511, 6.3022], [4.72665, 4.72665, 7.87775], [3.1511, 3.1511, 9.4533], [4.72665, 4.72665, 11.02885], [3.1511, 6.3022, 0.0], [4.72665, 7.87775, 1.57555], [3.1511, 6.3022, 3.1511], [4.72665, 7.87775, 4.72665], [3.1511, 6.3022, 6.3022], [4.72665, 7.87775, 7.87775], [3.1511, 6.3022, 9.4533], [4.72665, 7.87775, 11.02885], [3.1511, 9.4533, 0.0], [4.72665, 11.02885, 1.57555], [3.1511, 9.4533, 3.1511], [4.72665, 11.02885, 4.72665], [3.1511, 9.4533, 6.3022], [4.72665, 11.02885, 7.87775], [3.1511, 9.4533, 9.4533], [4.72665, 11.02885, 11.02885], [6.3022, 0.0, 0.0], [7.87775, 1.57555, 1.57555], [6.3022, 0.0, 3.1511], [7.87775, 1.57555, 4.72665], [6.3022, 0.0, 6.3022], [7.87775, 1.57555, 7.87775], [6.3022, 0.0, 9.4533], [7.87775, 1.57555, 11.02885], [6.3022, 3.1511, 0.0], [7.87775, 4.72665, 1.57555], [6.3022, 3.1511, 3.1511], [7.87775, 4.72665, 4.72665], [6.3022, 3.1511, 6.3022], [7.87775, 4.72665, 7.87775], [6.3022, 3.1511, 9.4533], [7.87775, 4.72665, 11.02885], [6.3022, 6.3022, 0.0], [7.87775, 7.87775, 1.57555], [6.3022, 6.3022, 3.1511], [7.87775, 7.87775, 4.72665], [6.3022, 6.3022, 6.3022], [7.87775, 7.87775, 7.87775], [6.3022, 6.3022, 9.4533], [7.87775, 7.87775, 11.02885], [6.3022, 9.4533, 0.0], [7.87775, 11.02885, 1.57555], [6.3022, 9.4533, 3.1511], [7.87775, 11.02885, 4.72665], [6.3022, 9.4533, 6.3022], [7.87775, 11.02885, 7.87775], [6.3022, 9.4533, 9.4533], [7.87775, 11.02885, 11.02885], [9.4533, 0.0, 0.0], [11.02885, 1.57555, 1.57555], [9.4533, 0.0, 3.1511], [11.02885, 1.57555, 4.72665], [9.4533, 0.0, 6.3022], [11.02885, 1.57555, 7.87775], [9.4533, 0.0, 9.4533], [11.02885, 1.57555, 11.02885], [9.4533, 3.1511, 0.0], [11.02885, 4.72665, 1.57555], [9.4533, 3.1511, 3.1511], [11.02885, 4.72665, 4.72665], [9.4533, 3.1511, 6.3022], [11.02885, 4.72665, 7.87775], [9.4533, 3.1511, 9.4533], [11.02885, 4.72665, 11.02885], [9.4533, 6.3022, 0.0], [11.02885, 7.87775, 1.57555], [9.4533, 6.3022, 3.1511], [11.02885, 7.87775, 4.72665], [9.4533, 6.3022, 6.3022], [11.02885, 7.87775, 7.87775], [9.4533, 6.3022, 9.4533], [11.02885, 7.87775, 11.02885], [9.4533, 9.4533, 0.0], [11.02885, 11.02885, 1.57555], [9.4533, 9.4533, 3.1511], [11.02885, 11.02885, 4.72665], [9.4533, 9.4533, 6.3022], [11.02885, 11.02885, 7.87775], [9.4533, 9.4533, 9.4533], [11.02885, 11.02885, 11.02885]]}}, {"cell": "grain with one Ir", "site": "in place of one Mo, 14 neighbours at 2.76–3.11 Å and the next at 4.45", "energy_from_the_grain_eV": 0.0, "k_mesh": [6, 6, 6], "energy_eV": -642832.9650269853, "stress_GPa": [[0.2582, -0.0, -0.0], [-0.0, 0.2582, -0.0], [-0.0, -0.0, 0.2582]], "total_site_moment_bohr_magnetons": 0.0, "start_made_by": "relaxation in the learned potential PET-OMat", "start_angstrom": {"symbols": ["Ir", "Mo", "Mo", "Mo", "Mo", "Mo", "Mo", "Mo", "Mo", "Mo", "Mo", "Mo", "Mo", "Mo", "Mo", "Mo", "Mo", "Mo", "Mo", "Mo", "Mo", "Mo", "Mo", "Mo", "Mo", "Mo", "Mo", "Mo", "Mo", "Mo", "Mo", "Mo", "Mo", "Mo", "Mo", "Mo", "Mo", "Mo", "Mo", "Mo", "Mo", "Mo", "Mo", "Mo", "Mo", "Mo", "Mo", "Mo", "Mo", "Mo", "Mo", "Mo", "Mo", "Mo", "Mo", "Mo", "Mo", "Mo", "Mo", "Mo", "Mo", "Mo", "Mo", "Mo", "Mo", "Mo", "Mo", "Mo", "Mo", "Mo", "Mo", "Mo", "Mo", "Mo", "Mo", "Mo", "Mo", "Mo", "Mo", "Mo", "Mo", "Mo", "Mo", "Mo", "Mo", "Mo", "Mo", "Mo", "Mo", "Mo", "Mo", "Mo", "Mo", "Mo", "Mo", "Mo", "Mo", "Mo", "Mo", "Mo", "Mo", "Mo", "Mo", "Mo", "Mo", "Mo", "Mo", "Mo", "Mo", "Mo", "Mo", "Mo", "Mo", "Mo", "Mo", "Mo", "Mo", "Mo", "Mo", "Mo", "Mo", "Mo", "Mo", "Mo", "Mo", "Mo", "Mo", "Mo"], "cell": [[12.6044, 0.0, 0.0], [0.0, 12.6044, 0.0], [0.0, 0.0, 12.6044]], "positions": [[0.000457, 0.001355, 0.004553], [1.598966, 1.599864, 1.603061], [0.000457, 0.001355, 3.108937], [1.573718, 1.574616, 4.729496], [0.000457, 0.001355, 6.306753], [1.573718, 1.574616, 7.884009], [0.000457, 0.001355, 9.504568], [1.598966, 1.599864, 11.010444], [0.000457, 3.10574, 0.004553], [1.573718, 4.726299, 1.577814], [0.000457, 3.150634, 3.153831], [1.575064, 4.727529, 4.730726], [0.000457, 3.148877, 6.306753], [1.575064, 4.727529, 7.882779], [0.000457, 3.150634, 9.459674], [1.573718, 4.726299, 11.035692], [0.000457, 6.303555, 0.004553], [1.573718, 7.880812, 1.577814], [0.000457, 6.303555, 3.152074], [1.575064, 7.879582, 4.730726], [0.000457, 6.303555, 6.306753], [1.575064, 7.879582, 7.882779], [0.000457, 6.303555, 9.461431], [1.573718, 7.880812, 11.035692], [0.000457, 9.501371, 0.004553], [1.598966, 11.007247, 1.603061], [0.000457, 9.456477, 3.153831], [1.573718, 11.032495, 4.729496], [0.000457, 9.458234, 6.306753], [1.573718, 11.032495, 7.884009], [0.000457, 9.456477, 9.459674], [1.598966, 11.007247, 11.010444], [3.104842, 0.001355, 0.004553], [4.725401, 1.574616, 1.577814], [3.149736, 0.001355, 3.153831], [4.726631, 1.575962, 4.730726], [3.147979, 0.001355, 6.306753], [4.726631, 1.575962, 7.882779], [3.149736, 0.001355, 9.459674], [4.725401, 1.574616, 11.035692], [3.149736, 3.150634, 0.004553], [4.726631, 4.727529, 1.579159], [3.159828, 3.160727, 3.163924], [4.726775, 4.727673, 4.73087], [3.150729, 3.151627, 6.306753], [4.726775, 4.727673, 7.882635], [3.159828, 3.160727, 9.449582], [4.726631, 4.727529, 11.034346], [3.147979, 6.303555, 0.004553], [4.726631, 7.879582, 1.579159], [3.150729, 6.303555, 3.154824], [4.726775, 7.879438, 4.73087], [3.152368, 6.303555, 6.306753], [4.726775, 7.879438, 7.882635], [3.150729, 6.303555, 9.458681], [4.726631, 7.879582, 11.034346], [3.149736, 9.456477, 0.004553], [4.725401, 11.032495, 1.577814], [3.159828, 9.446384, 3.163924], [4.726631, 11.031149, 4.730726], [3.150729, 9.455484, 6.306753], [4.726631, 11.031149, 7.882779], [3.159828, 9.446384, 9.449582], [4.725401, 11.032495, 11.035692], [6.302657, 0.001355, 0.004553], [7.879914, 1.574616, 1.577814], [6.302657, 0.001355, 3.152074], [7.878684, 1.575962, 4.730726], [6.302657, 0.001355, 6.306753], [7.878684, 1.575962, 7.882779], [6.302657, 0.001355, 9.461431], [7.879914, 1.574616, 11.035692], [6.302657, 3.148877, 0.004553], [7.878684, 4.727529, 1.579159], [6.302657, 3.151627, 3.154824], [7.87854, 4.727673, 4.73087], [6.302657, 3.153266, 6.306753], [7.87854, 4.727673, 7.882635], [6.302657, 3.151627, 9.458681], [7.878684, 4.727529, 11.034346], [6.302657, 6.303555, 0.004553], [7.878684, 7.879582, 1.579159], [6.302657, 6.303555, 3.156463], [7.87854, 7.879438, 4.73087], [6.302657, 6.303555, 6.306753], [7.87854, 7.879438, 7.882635], [6.302657, 6.303555, 9.457042], [7.878684, 7.879582, 11.034346], [6.302657, 9.458234, 0.004553], [7.879914, 11.032495, 1.577814], [6.302657, 9.455484, 3.154824], [7.878684, 11.031149, 4.730726], [6.302657, 9.453845, 6.306753], [7.878684, 11.031149, 7.882779], [6.302657, 9.455484, 9.458681], [7.879914, 11.032495, 11.035692], [9.500473, 0.001355, 0.004553], [11.006349, 1.599864, 1.603061], [9.455579, 0.001355, 3.153831], [11.031596, 1.574616, 4.729496], [9.457336, 0.001355, 6.306753], [11.031596, 1.574616, 7.884009], [9.455579, 0.001355, 9.459674], [11.006349, 1.599864, 11.010444], [9.455579, 3.150634, 0.004553], [11.031596, 4.726299, 1.577814], [9.445486, 3.160727, 3.163924], [11.030251, 4.727529, 4.730726], [9.454586, 3.151627, 6.306753], [11.030251, 4.727529, 7.882779], [9.445486, 3.160727, 9.449582], [11.031596, 4.726299, 11.035692], [9.457336, 6.303555, 0.004553], [11.031596, 7.880812, 1.577814], [9.454586, 6.303555, 3.154824], [11.030251, 7.879582, 4.730726], [9.452947, 6.303555, 6.306753], [11.030251, 7.879582, 7.882779], [9.454586, 6.303555, 9.458681], [11.031596, 7.880812, 11.035692], [9.455579, 9.456477, 0.004553], [11.006349, 11.007247, 1.603061], [9.445486, 9.446384, 3.163924], [11.031596, 11.032495, 4.729496], [9.454586, 9.455484, 6.306753], [11.031596, 11.032495, 7.884009], [9.445486, 9.446384, 9.449582], [11.006349, 11.007247, 11.010444]]}, "relaxed_by_dft_angstrom": {"symbols": ["Ir", "Mo", "Mo", "Mo", "Mo", "Mo", "Mo", "Mo", "Mo", "Mo", "Mo", "Mo", "Mo", "Mo", "Mo", "Mo", "Mo", "Mo", "Mo", "Mo", "Mo", "Mo", "Mo", "Mo", "Mo", "Mo", "Mo", "Mo", "Mo", "Mo", "Mo", "Mo", "Mo", "Mo", "Mo", "Mo", "Mo", "Mo", "Mo", "Mo", "Mo", "Mo", "Mo", "Mo", "Mo", "Mo", "Mo", "Mo", "Mo", "Mo", "Mo", "Mo", "Mo", "Mo", "Mo", "Mo", "Mo", "Mo", "Mo", "Mo", "Mo", "Mo", "Mo", "Mo", "Mo", "Mo", "Mo", "Mo", "Mo", "Mo", "Mo", "Mo", "Mo", "Mo", "Mo", "Mo", "Mo", "Mo", "Mo", "Mo", "Mo", "Mo", "Mo", "Mo", "Mo", "Mo", "Mo", "Mo", "Mo", "Mo", "Mo", "Mo", "Mo", "Mo", "Mo", "Mo", "Mo", "Mo", "Mo", "Mo", "Mo", "Mo", "Mo", "Mo", "Mo", "Mo", "Mo", "Mo", "Mo", "Mo", "Mo", "Mo", "Mo", "Mo", "Mo", "Mo", "Mo", "Mo", "Mo", "Mo", "Mo", "Mo", "Mo", "Mo", "Mo", "Mo", "Mo", "Mo"], "cell": [[12.6044, 0.0, 0.0], [0.0, 12.6044, 0.0], [0.0, 0.0, 12.6044]], "positions": [[0.000457, 0.001355, 0.004553], [1.595791, 1.596689, 1.599886], [0.000457, 0.001355, 3.111262], [1.575269, 1.576167, 4.731294], [0.000457, 0.001355, 6.306753], [1.575269, 1.576167, 7.882211], [0.000457, 0.001355, 9.502243], [1.595791, 1.596689, 11.013619], [0.000457, 3.108065, 0.004553], [1.575269, 4.728097, 1.579365], [0.000457, 3.149967, 3.153164], [1.57479, 4.727404, 4.730601], [0.000457, 3.151467, 6.306753], [1.57479, 4.727404, 7.882904], [0.000457, 3.149967, 9.460341], [1.575269, 4.728097, 11.034141], [0.000457, 6.303555, 0.004553], [1.575269, 7.879014, 1.579365], [0.000457, 6.303555, 3.154664], [1.57479, 7.879707, 4.730601], [0.000457, 6.303555, 6.306753], [1.57479, 7.879707, 7.882904], [0.000457, 6.303555, 9.458841], [1.575269, 7.879014, 11.034141], [0.000457, 9.499046, 0.004553], [1.595791, 11.010422, 1.599886], [0.000457, 9.457144, 3.153164], [1.575269, 11.030943, 4.731294], [0.000457, 9.455644, 6.306753], [1.575269, 11.030943, 7.882211], [0.000457, 9.457144, 9.460341], [1.595791, 11.010422, 11.013619], [3.107167, 0.001355, 0.004553], [4.727199, 1.576167, 1.579365], [3.149069, 0.001355, 3.153164], [4.726506, 1.575688, 4.730601], [3.150569, 0.001355, 6.306753], [4.726506, 1.575688, 7.882904], [3.149069, 0.001355, 9.460341], [4.727199, 1.576167, 11.034141], [3.149069, 3.149967, 0.004553], [4.726506, 4.727404, 1.578885], [3.156639, 3.157538, 3.160735], [4.725484, 4.726382, 4.729579], [3.151102, 3.152, 6.306753], [4.725484, 4.726382, 7.883926], [3.156639, 3.157538, 9.452771], [4.726506, 4.727404, 11.03462], [3.150569, 6.303555, 0.004553], [4.726506, 7.879707, 1.578885], [3.151102, 6.303555, 3.155198], [4.725484, 7.880729, 4.729579], [3.153967, 6.303555, 6.306753], [4.725484, 7.880729, 7.883926], [3.151102, 6.303555, 9.458308], [4.726506, 7.879707, 11.03462], [3.149069, 9.457144, 0.004553], [4.727199, 11.030943, 1.579365], [3.156639, 9.449573, 3.160735], [4.726506, 11.031423, 4.730601], [3.151102, 9.455111, 6.306753], [4.726506, 11.031423, 7.882904], [3.156639, 9.449573, 9.452771], [4.727199, 11.030943, 11.034141], [6.302657, 0.001355, 0.004553], [7.878116, 1.576167, 1.579365], [6.302657, 0.001355, 3.154664], [7.878809, 1.575688, 4.730601], [6.302657, 0.001355, 6.306753], [7.878809, 1.575688, 7.882904], [6.302657, 0.001355, 9.458841], [7.878116, 1.576167, 11.034141], [6.302657, 3.151467, 0.004553], [7.878809, 4.727404, 1.578885], [6.302657, 3.152, 3.155198], [7.879831, 4.726382, 4.729579], [6.302657, 3.154865, 6.306753], [7.879831, 4.726382, 7.883926], [6.302657, 3.152, 9.458308], [7.878809, 4.727404, 11.03462], [6.302657, 6.303555, 0.004553], [7.878809, 7.879707, 1.578885], [6.302657, 6.303555, 3.158063], [7.879831, 7.880729, 4.729579], [6.302657, 6.303555, 6.306753], [7.879831, 7.880729, 7.883926], [6.302657, 6.303555, 9.455443], [7.878809, 7.879707, 11.03462], [6.302657, 9.455644, 0.004553], [7.878116, 11.030943, 1.579365], [6.302657, 9.455111, 3.155198], [7.878809, 11.031423, 4.730601], [6.302657, 9.452245, 6.306753], [7.878809, 11.031423, 7.882904], [6.302657, 9.455111, 9.458308], [7.878116, 11.030943, 11.034141], [9.498148, 0.001355, 0.004553], [11.009524, 1.596689, 1.599886], [9.456246, 0.001355, 3.153164], [11.030045, 1.576167, 4.731294], [9.454746, 0.001355, 6.306753], [11.030045, 1.576167, 7.882211], [9.456246, 0.001355, 9.460341], [11.009524, 1.596689, 11.013619], [9.456246, 3.149967, 0.004553], [11.030045, 4.728097, 1.579365], [9.448675, 3.157538, 3.160735], [11.030525, 4.727404, 4.730601], [9.454212, 3.152, 6.306753], [11.030525, 4.727404, 7.882904], [9.448675, 3.157538, 9.452771], [11.030045, 4.728097, 11.034141], [9.454746, 6.303555, 0.004553], [11.030045, 7.879014, 1.579365], [9.454212, 6.303555, 3.155198], [11.030525, 7.879707, 4.730601], [9.451347, 6.303555, 6.306753], [11.030525, 7.879707, 7.882904], [9.454212, 6.303555, 9.458308], [11.030045, 7.879014, 11.034141], [9.456246, 9.457144, 0.004553], [11.009524, 11.010422, 1.599886], [9.448675, 9.449573, 3.160735], [11.030045, 11.030943, 4.731294], [9.454212, 9.455111, 6.306753], [11.030045, 11.030943, 7.882211], [9.448675, 9.449573, 9.452771], [11.009524, 11.010422, 11.013619]]}}, {"cell": "clean Σ3(111) tilt boundary", "k_mesh": [5, 5, 2], "energy_eV": -476871.49597638065, "stress_GPa": [[2.1327, -0.0106, -0.0031], [-0.0106, 2.119, -0.0477], [-0.0031, -0.0477, 0.9486]], "total_site_moment_bohr_magnetons": 0.0, "start_made_by": "relaxation in the learned potential PET-OMat", "start_angstrom": {"symbols": ["Mo", "Mo", "Mo", "Mo", "Mo", "Mo", "Mo", "Mo", "Mo", "Mo", "Mo", "Mo", "Mo", "Mo", "Mo", "Mo", "Mo", "Mo", "Mo", "Mo", "Mo", "Mo", "Mo", "Mo", "Mo", "Mo", "Mo", "Mo", "Mo", "Mo", "Mo", "Mo", "Mo", "Mo", "Mo", "Mo", "Mo", "Mo", "Mo", "Mo", "Mo", "Mo", "Mo", "Mo", "Mo", "Mo", "Mo", "Mo", "Mo", "Mo", "Mo", "Mo", "Mo", "Mo", "Mo", "Mo", "Mo", "Mo", "Mo", "Mo", "Mo", "Mo", "Mo", "Mo", "Mo", "Mo", "Mo", "Mo", "Mo", "Mo", "Mo", "Mo", "Mo", "Mo", "Mo", "Mo", "Mo", "Mo", "Mo", "Mo", "Mo", "Mo", "Mo", "Mo", "Mo", "Mo", "Mo", "Mo", "Mo", "Mo", "Mo", "Mo", "Mo", "Mo", "Mo", "Mo"], "cell": [[8.912657, 0.0, 0.0], [4.456328, 7.718587, 0.0], [-1.931076, 0.771859, 22.430559]], "positions": [[-0.902626, 1.562331, 17.290466], [1.399694, 2.72393, 18.512611], [3.628939, 4.012371, 19.229863], [-0.82497, 1.433999, 20.139424], [1.400977, 2.724007, 21.103054], [3.631038, 4.007791, 21.969558], [1.105023, 0.664023, 0.485486], [3.335085, 1.947806, 1.35199], [5.561031, 3.237814, 2.315621], [1.107122, 0.659443, 3.225182], [3.336367, 1.947883, 3.942433], [5.638687, 3.109482, 5.164578], [1.254547, 2.976905, 16.066221], [5.712955, 8.122096, 15.34456], [3.481143, 1.694458, 14.435229], [1.254851, 2.977047, 13.47698], [5.709964, 8.125701, 12.613772], [3.482292, 1.692371, 11.679407], [1.25377, 2.979443, 10.775637], [1.254262, 0.405406, 9.841272], [3.48121, 1.694767, 8.978065], [1.254918, 2.977355, 8.019815], [1.25127, 0.409011, 7.110484], [3.481514, 1.694908, 6.388823], [1.325538, 5.421625, 17.290466], [3.627858, 6.583223, 18.512611], [5.857103, 7.871664, 19.229863], [1.403195, 5.293293, 20.139424], [3.629141, 6.5833, 21.103054], [5.859202, 7.867084, 21.969558], [3.333187, 4.523316, 0.485486], [5.563249, 5.8071, 1.35199], [7.789195, 7.097108, 2.315621], [3.335286, 4.518736, 3.225182], [5.564531, 5.807177, 3.942433], [7.866851, 6.968776, 5.164578], [3.482712, 6.836199, 16.066221], [3.484791, 4.262803, 15.34456], [5.709307, 5.553752, 14.435229], [3.483015, 6.83634, 13.47698], [3.4818, 4.266408, 12.613772], [5.710456, 5.551664, 11.679407], [3.481934, 6.838736, 10.775637], [3.482426, 4.264699, 9.841272], [5.709375, 5.55406, 8.978065], [3.483082, 6.836649, 8.019815], [3.479435, 4.268304, 7.110484], [5.709678, 5.554202, 6.388823], [3.553702, 1.562331, 17.290466], [5.856023, 2.72393, 18.512611], [8.085267, 4.012371, 19.229863], [3.631359, 1.433999, 20.139424], [5.857305, 2.724007, 21.103054], [8.087367, 4.007791, 21.969558], [5.561351, 0.664023, 0.485486], [7.791413, 1.947806, 1.35199], [10.017359, 3.237814, 2.315621], [5.56345, 0.659443, 3.225182], [7.792695, 1.947883, 3.942433], [10.095016, 3.109482, 5.164578], [5.710876, 2.976905, 16.066221], [10.169283, 8.122096, 15.34456], [7.937472, 1.694458, 14.435229], [5.711179, 2.977047, 13.47698], [10.166292, 8.125701, 12.613772], [7.93862, 1.692371, 11.679407], [5.710098, 2.979443, 10.775637], [5.71059, 0.405406, 9.841272], [7.937539, 1.694767, 8.978065], [5.711246, 2.977355, 8.019815], [5.707599, 0.409011, 7.110484], [7.937842, 1.694908, 6.388823], [5.781867, 5.421625, 17.290466], [8.084187, 6.583223, 18.512611], [10.313432, 7.871664, 19.229863], [5.859523, 5.293293, 20.139424], [8.085469, 6.5833, 21.103054], [10.315531, 7.867084, 21.969558], [7.789516, 4.523316, 0.485486], [10.019577, 5.8071, 1.35199], [12.245523, 7.097108, 2.315621], [7.791615, 4.518736, 3.225182], [10.020859, 5.807177, 3.942433], [12.32318, 6.968776, 5.164578], [7.93904, 6.836199, 16.066221], [7.941119, 4.262803, 15.34456], [10.165636, 5.553752, 14.435229], [7.939343, 6.83634, 13.47698], [7.938128, 4.266408, 12.613772], [10.166784, 5.551664, 11.679407], [7.938262, 6.838736, 10.775637], [7.938754, 4.264699, 9.841272], [10.165703, 5.55406, 8.978065], [7.93941, 6.836649, 8.019815], [7.935763, 4.268304, 7.110484], [10.166006, 5.554202, 6.388823]]}, "relaxed_by_dft_angstrom": {"symbols": ["Mo", "Mo", "Mo", "Mo", "Mo", "Mo", "Mo", "Mo", "Mo", "Mo", "Mo", "Mo", "Mo", "Mo", "Mo", "Mo", "Mo", "Mo", "Mo", "Mo", "Mo", "Mo", "Mo", "Mo", "Mo", "Mo", "Mo", "Mo", "Mo", "Mo", "Mo", "Mo", "Mo", "Mo", "Mo", "Mo", "Mo", "Mo", "Mo", "Mo", "Mo", "Mo", "Mo", "Mo", "Mo", "Mo", "Mo", "Mo", "Mo", "Mo", "Mo", "Mo", "Mo", "Mo", "Mo", "Mo", "Mo", "Mo", "Mo", "Mo", "Mo", "Mo", "Mo", "Mo", "Mo", "Mo", "Mo", "Mo", "Mo", "Mo", "Mo", "Mo", "Mo", "Mo", "Mo", "Mo", "Mo", "Mo", "Mo", "Mo", "Mo", "Mo", "Mo", "Mo", "Mo", "Mo", "Mo", "Mo", "Mo", "Mo", "Mo", "Mo", "Mo", "Mo", "Mo", "Mo"], "cell": [[8.912657, 0.0, 0.0], [4.456328, 7.718587, 0.0], [-1.931076, 0.771859, 22.430559]], "positions": [[-0.900266, 1.562659, 17.299248], [1.403379, 2.722577, 18.505559], [3.626514, 4.017454, 19.21225], [-0.82319, 1.432791, 20.157596], [1.39836, 2.728034, 21.085466], [3.630454, 4.008203, 21.99138], [1.105607, 0.66361, 0.463664], [3.337702, 1.943779, 1.369579], [5.559251, 3.239023, 2.297448], [1.109548, 0.654359, 3.242795], [3.332682, 1.949237, 3.949485], [5.636327, 3.109155, 5.155797], [1.253321, 2.978602, 16.075356], [5.714002, 8.118224, 15.353528], [3.479322, 1.69687, 14.428457], [1.25583, 2.973703, 13.498294], [5.709014, 8.126909, 12.601157], [3.481327, 1.693572, 11.690782], [1.254734, 2.978241, 10.764262], [1.255211, 0.404198, 9.853887], [3.480231, 1.69811, 8.95675], [1.256739, 2.974943, 8.026587], [1.250223, 0.412883, 7.101516], [3.48274, 1.693211, 6.379689], [1.327898, 5.421952, 17.299248], [3.631543, 6.58187, 18.505559], [5.854678, 7.876748, 19.21225], [1.404974, 5.292084, 20.157596], [3.626524, 6.587328, 21.085466], [5.858618, 7.867497, 21.99138], [3.333771, 4.522904, 0.463664], [5.565866, 5.803073, 1.369579], [7.787415, 7.098316, 2.297448], [3.337712, 4.513653, 3.242795], [5.560846, 5.80853, 3.949485], [7.864491, 6.968448, 5.155797], [3.481485, 6.837896, 16.075356], [3.485838, 4.258931, 15.353528], [5.707486, 5.556164, 14.428457], [3.483994, 6.832996, 13.498294], [3.48085, 4.267615, 12.601157], [5.709491, 5.552866, 11.690782], [3.482898, 6.837535, 10.764262], [3.483375, 4.263492, 9.853887], [5.708395, 5.557404, 8.95675], [3.484903, 6.834237, 8.026587], [3.478387, 4.272176, 7.101516], [5.710904, 5.552505, 6.379689], [3.556062, 1.562659, 17.299248], [5.859707, 2.722577, 18.505559], [8.082842, 4.017454, 19.21225], [3.633139, 1.432791, 20.157596], [5.854688, 2.728034, 21.085466], [8.086783, 4.008203, 21.99138], [5.561936, 0.66361, 0.463664], [7.79403, 1.943779, 1.369579], [10.01558, 3.239023, 2.297448], [5.565876, 0.654359, 3.242795], [7.789011, 1.949237, 3.949485], [10.092656, 3.109155, 5.155797], [5.70965, 2.978602, 16.075356], [10.17033, 8.118224, 15.353528], [7.935651, 1.69687, 14.428457], [5.712159, 2.973703, 13.498294], [10.165342, 8.126909, 12.601157], [7.937656, 1.693572, 11.690782], [5.711063, 2.978241, 10.764262], [5.71154, 0.404198, 9.853887], [7.936559, 1.69811, 8.95675], [5.713068, 2.974943, 8.026587], [5.706552, 0.412883, 7.101516], [7.939069, 1.693211, 6.379689], [5.784226, 5.421952, 17.299248], [8.087871, 6.58187, 18.505559], [10.311006, 7.876748, 19.21225], [5.861303, 5.292084, 20.157596], [8.082852, 6.587328, 21.085466], [10.314947, 7.867497, 21.99138], [7.7901, 4.522904, 0.463664], [10.022194, 5.803073, 1.369579], [12.243744, 7.098316, 2.297448], [7.79404, 4.513653, 3.242795], [10.017175, 5.80853, 3.949485], [12.32082, 6.968448, 5.155797], [7.937814, 6.837896, 16.075356], [7.942166, 4.258931, 15.353528], [10.163815, 5.556164, 14.428457], [7.940323, 6.832996, 13.498294], [7.937178, 4.267615, 12.601157], [10.16582, 5.552866, 11.690782], [7.939227, 6.837535, 10.764262], [7.939704, 4.263492, 9.853887], [10.164723, 5.557404, 8.95675], [7.941232, 6.834237, 8.026587], [7.934716, 4.272176, 7.101516], [10.167233, 5.552505, 6.379689]]}}, {"cell": "Σ3(111) tilt boundary with one Ir", "site": "in place of one Mo, 0.2 Å from site 1, with like sites only 2.45 Å apart, 11 neighbours at 2.48–2.99 Å and the next at 4.10", "energy_from_the_grain_eV": -1.415, "k_mesh": [5, 5, 2], "energy_eV": -483853.7256135324, "stress_GPa": [[2.5037, 0.0063, 0.1129], [0.0063, 2.5316, -0.1895], [0.1129, -0.1895, 1.1753]], "total_site_moment_bohr_magnetons": 0.0, "start_made_by": "relaxation in the learned potential PET-OMat", "start_angstrom": {"symbols": ["Mo", "Mo", "Mo", "Mo", "Mo", "Mo", "Mo", "Mo", "Mo", "Mo", "Mo", "Mo", "Mo", "Mo", "Mo", "Mo", "Mo", "Mo", "Mo", "Mo", "Mo", "Mo", "Mo", "Mo", "Mo", "Mo", "Mo", "Mo", "Mo", "Mo", "Mo", "Mo", "Mo", "Mo", "Mo", "Mo", "Mo", "Mo", "Mo", "Mo", "Mo", "Mo", "Mo", "Mo", "Mo", "Mo", "Mo", "Mo", "Mo", "Mo", "Mo", "Mo", "Mo", "Mo", "Mo", "Mo", "Mo", "Mo", "Mo", "Mo", "Mo", "Mo", "Mo", "Mo", "Mo", "Mo", "Mo", "Mo", "Mo", "Mo", "Mo", "Mo", "Mo", "Mo", "Mo", "Mo", "Mo", "Mo", "Mo", "Mo", "Mo", "Mo", "Ir", "Mo", "Mo", "Mo", "Mo", "Mo", "Mo", "Mo", "Mo", "Mo", "Mo", "Mo", "Mo", "Mo"], "cell": [[8.912657, 0.0, 0.0], [4.456328, 7.718587, 0.0], [-1.931076, 0.771859, 22.430559]], "positions": [[-0.898528, 1.563915, 17.30471], [1.41404, 2.713707, 18.512723], [3.636509, 4.007834, 19.219662], [-0.812636, 1.421364, 20.165203], [1.406593, 2.715208, 21.099877], [3.641629, 3.995255, 21.99895], [1.117024, 0.649173, 0.491986], [3.35586, 1.933074, 1.392182], [5.571602, 3.225803, 2.281867], [1.120467, 0.641232, 3.251745], [3.344154, 1.939908, 3.958738], [5.63631, 3.111133, 5.177087], [1.247121, 2.992594, 16.082864], [5.707992, 8.133614, 15.356507], [3.473434, 1.713671, 14.432538], [1.249736, 2.991657, 13.500739], [5.702222, 8.143978, 12.605096], [3.474114, 1.711327, 11.6946], [1.247602, 2.998309, 10.764546], [1.246588, 0.424823, 9.854608], [3.473517, 1.721258, 8.962111], [1.249005, 3.012361, 8.016495], [1.241178, 0.434484, 7.127317], [3.473749, 1.701652, 6.390345], [1.331041, 5.422633, 17.301947], [3.640905, 6.571645, 18.512554], [5.861419, 7.868989, 19.216271], [1.415435, 5.280623, 20.163428], [3.63664, 6.578191, 21.099341], [5.863496, 7.858556, 22.001357], [3.340599, 4.512645, 0.473224], [5.577907, 5.784176, 1.390727], [7.828038, 7.067686, 2.332431], [3.375834, 4.488813, 3.285638], [5.57004, 5.797591, 3.959123], [7.851032, 6.975492, 5.188828], [3.476161, 6.852817, 16.082946], [3.481162, 4.273356, 15.359524], [5.700876, 5.571046, 14.432392], [3.476446, 6.84795, 13.501269], [3.473279, 4.284971, 12.603176], [5.702158, 5.570328, 11.693951], [3.474799, 6.854608, 10.765194], [3.473199, 4.283125, 9.854136], [5.699433, 5.572371, 8.960345], [3.464692, 6.844829, 8.02403], [3.448273, 4.30356, 7.089154], [5.706771, 5.57676, 6.390748], [3.557794, 1.564925, 17.303547], [5.867658, 2.71365, 18.513464], [8.092626, 4.004497, 19.216002], [3.643326, 1.422305, 20.164848], [5.866693, 2.715025, 21.100457], [8.097605, 3.985712, 22.000525], [5.572778, 0.643556, 0.4758], [7.79728, 1.934726, 1.393947], [10.026201, 3.25513, 2.326151], [5.57284, 0.652758, 3.303067], [7.795137, 1.940794, 3.958675], [10.093259, 3.091161, 5.1691], [5.704463, 2.992993, 16.083497], [10.166273, 8.133381, 15.358839], [7.929251, 1.712765, 14.432995], [5.705808, 2.990044, 13.502449], [10.158801, 8.142712, 12.604447], [7.930658, 1.710979, 11.695418], [5.703236, 2.997077, 10.769984], [5.704423, 0.421557, 9.859085], [7.927079, 1.720055, 8.963274], [5.704053, 2.996662, 8.032], [5.700332, 0.420986, 7.119746], [7.93131, 1.704933, 6.38989], [5.785091, 5.422875, 17.302929], [8.096998, 6.572514, 18.503223], [10.323722, 7.868763, 19.216414], [5.871306, 5.280463, 20.164204], [8.092838, 6.575903, 21.063324], [10.332852, 7.859293, 22.001023], [7.80633, 4.513047, 0.473895], [10.034209, 5.787287, 1.272983], [12.225926, 7.068794, 2.331139], [7.78454, 4.498097, 3.297545], [10.03572, 5.785055, 3.817653], [12.335758, 6.97474, 5.181504], [7.931832, 6.853114, 16.075299], [7.937325, 4.273013, 15.358766], [10.15838, 5.571336, 14.433283], [7.93521, 6.848362, 13.499141], [7.93151, 4.284803, 12.603554], [10.158934, 5.570277, 11.685599], [7.932103, 6.855132, 10.764962], [7.934331, 4.282406, 9.856463], [10.156472, 5.576079, 8.941797], [7.942942, 6.847002, 8.029032], [7.946015, 4.299247, 7.101705], [10.149056, 5.591117, 6.274045]]}, "relaxed_by_dft_angstrom": {"symbols": ["Mo", "Mo", "Mo", "Mo", "Mo", "Mo", "Mo", "Mo", "Mo", "Mo", "Mo", "Mo", "Mo", "Mo", "Mo", "Mo", "Mo", "Mo", "Mo", "Mo", "Mo", "Mo", "Mo", "Mo", "Mo", "Mo", "Mo", "Mo", "Mo", "Mo", "Mo", "Mo", "Mo", "Mo", "Mo", "Mo", "Mo", "Mo", "Mo", "Mo", "Mo", "Mo", "Mo", "Mo", "Mo", "Mo", "Mo", "Mo", "Mo", "Mo", "Mo", "Mo", "Mo", "Mo", "Mo", "Mo", "Mo", "Mo", "Mo", "Mo", "Mo", "Mo", "Mo", "Mo", "Mo", "Mo", "Mo", "Mo", "Mo", "Mo", "Mo", "Mo", "Mo", "Mo", "Mo", "Mo", "Mo", "Mo", "Mo", "Mo", "Mo", "Mo", "Ir", "Mo", "Mo", "Mo", "Mo", "Mo", "Mo", "Mo", "Mo", "Mo", "Mo", "Mo", "Mo", "Mo"], "cell": [[8.912657, 0.0, 0.0], [4.456328, 7.718587, 0.0], [-1.931076, 0.771859, 22.430559]], "positions": [[-0.899895, 1.567931, 17.292591], [1.415926, 2.710381, 18.513301], [3.637683, 4.004299, 19.21614], [-0.811294, 1.417321, 20.155669], [1.409347, 2.714236, 21.098187], [3.643786, 3.991046, 21.999691], [1.120092, 0.644975, 0.504201], [3.355134, 1.928327, 1.390705], [5.574644, 3.221286, 2.290212], [1.121253, 0.639813, 3.283887], [3.345838, 1.936106, 3.951031], [5.63845, 3.110284, 5.192117], [1.245699, 2.992637, 16.084542], [5.709045, 8.134625, 15.352334], [3.472357, 1.717224, 14.432716], [1.249163, 2.993677, 13.499368], [5.700285, 8.147047, 12.607565], [3.472163, 1.713645, 11.69167], [1.244523, 2.998983, 10.767669], [1.242795, 0.429245, 9.853728], [3.467464, 1.723322, 8.961046], [1.246995, 3.015781, 8.010481], [1.235209, 0.439024, 7.121685], [3.474169, 1.697943, 6.377973], [1.329634, 5.423622, 17.29803], [3.64153, 6.565677, 18.512819], [5.861798, 7.86636, 19.217192], [1.417718, 5.276636, 20.160418], [3.637637, 6.574023, 21.096469], [5.860706, 7.857641, 21.996856], [3.33843, 4.513057, 0.474244], [5.580086, 5.785017, 1.387468], [7.837801, 7.061426, 2.343729], [3.38708, 4.481006, 3.293212], [5.57464, 5.791329, 3.94631], [7.879139, 6.961772, 5.209822], [3.476738, 6.858607, 16.08449], [3.480209, 4.275334, 15.35925], [5.698887, 5.573443, 14.432352], [3.476156, 6.849781, 13.500152], [3.471349, 4.287988, 12.604033], [5.700179, 5.573683, 11.690084], [3.474633, 6.859897, 10.768359], [3.469203, 4.285796, 9.85355], [5.695725, 5.577266, 8.958261], [3.464237, 6.847711, 8.021175], [3.44288, 4.308822, 7.089508], [5.707913, 5.581311, 6.376104], [3.558697, 1.563508, 17.301775], [5.867787, 2.710061, 18.512875], [8.093082, 3.999304, 19.218849], [3.644535, 1.416916, 20.160672], [5.865997, 2.714267, 21.098311], [8.099639, 3.977278, 21.998103], [5.573863, 0.635311, 0.473677], [7.799383, 1.931651, 1.393743], [10.030039, 3.252765, 2.324986], [5.575932, 0.654498, 3.32135], [7.807439, 1.933512, 3.950829], [10.093243, 3.117487, 5.177644], [5.70473, 2.994662, 16.082598], [10.164342, 8.13463, 15.353051], [7.928556, 1.715779, 14.432278], [5.704012, 2.993158, 13.500056], [10.156701, 8.146433, 12.606497], [7.928334, 1.713791, 11.693215], [5.700667, 3.000688, 10.767396], [5.702015, 0.424606, 9.85754], [7.927543, 1.721211, 8.963264], [5.699044, 3.001714, 8.028481], [5.696017, 0.417766, 7.13674], [7.925404, 1.707225, 6.380835], [5.787643, 5.423437, 17.300755], [8.099374, 6.566409, 18.500513], [10.326109, 7.867165, 19.217301], [5.872565, 5.277388, 20.160922], [8.094044, 6.574151, 21.068565], [10.339538, 7.858289, 21.997501], [7.811838, 4.514632, 0.472914], [10.031109, 5.791202, 1.267046], [12.227561, 7.064488, 2.333631], [7.780989, 4.490466, 3.309274], [10.048303, 5.771027, 3.793913], [12.314197, 6.966271, 5.193884], [7.931, 6.855368, 16.074544], [7.936935, 4.275627, 15.354424], [10.158589, 5.573381, 14.434607], [7.933614, 6.850213, 13.497626], [7.929175, 4.287889, 12.605423], [10.156917, 5.573805, 11.684002], [7.926569, 6.860081, 10.768662], [7.932578, 4.284693, 9.855222], [10.155291, 5.576941, 8.950811], [7.935752, 6.851782, 8.030695], [7.944035, 4.30626, 7.112287], [10.141338, 5.601643, 6.269238]]}}, {"cell": "Σ3(111) tilt boundary with one Ir", "site": "in place of one Mo, 0.0 Å from site 3, 14 neighbours at 2.76–3.28 Å and the next at 4.44", "energy_from_the_grain_eV": -1.121, "k_mesh": [5, 5, 2], "energy_eV": -483853.4304207583, "stress_GPa": [[2.5847, -0.0047, 0.1664], [-0.0047, 2.5728, -0.2816], [0.1664, -0.2816, 1.3114]], "total_site_moment_bohr_magnetons": 0.0, "start_made_by": "relaxation in the learned potential PET-OMat", "start_angstrom": {"symbols": ["Mo", "Mo", "Mo", "Mo", "Mo", "Mo", "Mo", "Mo", "Mo", "Mo", "Mo", "Mo", "Mo", "Mo", "Mo", "Mo", "Mo", "Mo", "Mo", "Mo", "Mo", "Mo", "Mo", "Mo", "Mo", "Mo", "Mo", "Mo", "Mo", "Mo", "Mo", "Mo", "Mo", "Mo", "Mo", "Mo", "Mo", "Mo", "Mo", "Mo", "Mo", "Mo", "Mo", "Mo", "Mo", "Mo", "Mo", "Mo", "Ir", "Mo", "Mo", "Mo", "Mo", "Mo", "Mo", "Mo", "Mo", "Mo", "Mo", "Mo", "Mo", "Mo", "Mo", "Mo", "Mo", "Mo", "Mo", "Mo", "Mo", "Mo", "Mo", "Mo", "Mo", "Mo", "Mo", "Mo", "Mo", "Mo", "Mo", "Mo", "Mo", "Mo", "Mo", "Mo", "Mo", "Mo", "Mo", "Mo", "Mo", "Mo", "Mo", "Mo", "Mo", "Mo", "Mo", "Mo"], "cell": [[8.912657, 0.0, 0.0], [4.456328, 7.718587, 0.0], [-1.931076, 0.771859, 22.430559]], "positions": [[-0.897453, 1.580421, 17.307727], [1.391779, 2.738337, 18.531667], [3.626608, 4.019508, 19.18156], [-0.822032, 1.442917, 20.15436], [1.39715, 2.744338, 21.085499], [3.632931, 4.017458, 21.983144], [1.107708, 0.675, 0.461146], [3.339045, 1.958075, 1.369058], [5.56182, 3.253686, 2.299529], [1.112118, 0.666847, 3.243065], [3.335352, 1.96263, 3.951971], [5.638015, 3.113898, 5.159564], [1.26175, 2.976362, 16.084108], [5.7227, 8.11668, 15.391088], [3.480616, 1.688273, 14.445373], [1.259847, 2.966068, 13.509751], [5.713507, 8.124472, 12.618135], [3.482416, 1.686294, 11.690765], [1.254822, 2.97276, 10.775633], [1.254286, 0.399328, 9.862353], [3.479499, 1.694252, 8.964099], [1.255777, 2.971494, 8.034035], [1.249329, 0.410681, 7.108534], [3.481228, 1.691495, 6.383152], [1.318743, 5.420171, 17.303771], [3.636332, 6.59257, 18.50543], [5.864336, 7.897031, 19.18429], [1.409392, 5.308286, 20.151686], [3.629812, 6.600069, 21.074795], [5.865794, 7.883837, 21.983269], [3.33805, 4.538358, 0.460616], [5.567911, 5.817019, 1.364603], [7.789481, 7.111247, 2.299264], [3.341053, 4.526947, 3.24236], [5.564071, 5.821623, 3.951536], [7.866062, 6.972197, 5.159677], [3.478325, 6.837056, 16.086205], [3.486661, 4.249914, 15.387091], [5.702865, 5.552015, 14.44134], [3.482799, 6.829683, 13.518843], [3.480628, 4.255655, 12.61717], [5.707215, 5.548582, 11.702732], [3.482871, 6.83224, 10.779401], [3.483172, 4.259099, 9.862338], [5.707177, 5.553624, 8.96469], [3.48403, 6.830491, 8.035048], [3.477274, 4.269866, 7.108204], [5.709163, 5.551201, 6.383418], [3.563395, 1.566159, 17.306034], [5.866272, 2.72707, 18.516732], [8.079278, 4.04177, 19.219264], [3.633365, 1.44995, 20.151115], [5.855683, 2.742439, 21.085074], [8.087647, 4.023981, 21.988733], [5.563037, 0.678987, 0.473801], [7.796302, 1.958073, 1.368517], [10.017849, 3.252716, 2.298738], [5.568878, 0.666966, 3.244352], [7.792357, 1.962573, 3.952697], [10.093897, 3.113828, 5.159387], [5.704516, 2.984371, 16.072191], [10.158126, 8.11782, 15.395252], [7.935559, 1.689434, 14.449867], [5.71241, 2.967893, 13.508282], [10.161443, 8.123903, 12.618661], [7.937882, 1.685204, 11.70421], [5.711216, 2.972927, 10.774994], [5.712317, 0.398969, 9.861984], [7.936127, 1.693497, 8.965531], [5.712141, 2.971476, 8.034307], [5.705612, 0.41078, 7.108818], [7.93739, 1.691495, 6.384059], [5.798732, 5.420372, 17.29968], [8.097664, 6.603871, 18.507409], [10.310973, 7.893373, 19.187754], [5.862947, 5.306659, 20.145876], [8.08464, 6.606248, 21.083879], [10.311616, 7.884467, 21.984652], [7.790319, 4.538331, 0.459685], [10.024111, 5.816769, 1.368158], [12.246657, 7.111515, 2.298996], [7.796541, 4.526777, 3.24172], [10.020512, 5.820712, 3.952986], [12.322388, 6.972602, 5.1599], [7.92978, 6.82019, 16.05954], [7.949665, 4.243227, 15.355566], [10.166166, 5.551999, 14.444498], [7.940409, 6.823978, 13.508079], [7.938435, 4.259762, 12.612579], [10.168351, 5.54849, 11.703347], [7.939114, 6.831786, 10.774461], [7.939704, 4.258394, 9.862553], [10.164849, 5.553474, 8.96523], [7.940037, 6.830555, 8.034928], [7.933586, 4.269803, 7.109288], [10.165291, 5.551495, 6.384465]]}, "relaxed_by_dft_angstrom": {"symbols": ["Mo", "Mo", "Mo", "Mo", "Mo", "Mo", "Mo", "Mo", "Mo", "Mo", "Mo", "Mo", "Mo", "Mo", "Mo", "Mo", "Mo", "Mo", "Mo", "Mo", "Mo", "Mo", "Mo", "Mo", "Mo", "Mo", "Mo", "Mo", "Mo", "Mo", "Mo", "Mo", "Mo", "Mo", "Mo", "Mo", "Mo", "Mo", "Mo", "Mo", "Mo", "Mo", "Mo", "Mo", "Mo", "Mo", "Mo", "Mo", "Ir", "Mo", "Mo", "Mo", "Mo", "Mo", "Mo", "Mo", "Mo", "Mo", "Mo", "Mo", "Mo", "Mo", "Mo", "Mo", "Mo", "Mo", "Mo", "Mo", "Mo", "Mo", "Mo", "Mo", "Mo", "Mo", "Mo", "Mo", "Mo", "Mo", "Mo", "Mo", "Mo", "Mo", "Mo", "Mo", "Mo", "Mo", "Mo", "Mo", "Mo", "Mo", "Mo", "Mo", "Mo", "Mo", "Mo", "Mo"], "cell": [[8.912657, 0.0, 0.0], [4.456328, 7.718587, 0.0], [-1.931076, 0.771859, 22.430559]], "positions": [[-0.90054, 1.588273, 17.295907], [1.400396, 2.751152, 18.529824], [3.619368, 4.036727, 19.203111], [-0.829627, 1.452894, 20.146275], [1.391871, 2.751186, 21.08929], [3.628436, 4.023596, 21.984283], [1.103748, 0.680469, 0.466262], [3.332966, 1.965079, 1.368943], [5.558696, 3.257107, 2.304143], [1.109283, 0.66963, 3.242376], [3.33212, 1.966203, 3.954407], [5.636084, 3.114256, 5.159499], [1.259966, 2.954917, 16.081696], [5.732355, 8.103063, 15.383974], [3.484965, 1.682395, 14.437676], [1.259736, 2.963697, 13.508461], [5.719045, 8.118125, 12.618051], [3.485199, 1.682, 11.690826], [1.254923, 2.970021, 10.775921], [1.257283, 0.396239, 9.858992], [3.481001, 1.691701, 8.967674], [1.256431, 2.969043, 8.032858], [1.249357, 0.407959, 7.107657], [3.482331, 1.688684, 6.385754], [1.312376, 5.416245, 17.302588], [3.626747, 6.603919, 18.508589], [5.855892, 7.909141, 19.192213], [1.400108, 5.320227, 20.148259], [3.623883, 6.610272, 21.075689], [5.862787, 7.891852, 21.984008], [3.335119, 4.546619, 0.465258], [5.564651, 5.822575, 1.362491], [7.787365, 7.117353, 2.303336], [3.338685, 4.530763, 3.242835], [5.56245, 5.824688, 3.952515], [7.864622, 6.974784, 5.158826], [3.487962, 6.82365, 16.086946], [3.494851, 4.234097, 15.39489], [5.710899, 5.540063, 14.449114], [3.491249, 6.819005, 13.519796], [3.485429, 4.247137, 12.617525], [5.710433, 5.543497, 11.697846], [3.485131, 6.829, 10.782375], [3.48509, 4.254809, 9.859493], [5.707859, 5.551098, 8.966737], [3.485153, 6.827921, 8.034951], [3.477808, 4.268284, 7.107601], [5.710409, 5.547576, 6.382933], [3.5691, 1.570116, 17.301988], [5.845885, 2.751739, 18.520901], [8.079591, 4.041706, 19.212725], [3.628732, 1.45484, 20.157202], [5.857382, 2.749879, 21.088204], [8.084267, 4.030072, 21.987629], [5.559498, 0.685489, 0.475368], [7.795696, 1.96499, 1.368224], [10.015438, 3.258497, 2.299594], [5.565979, 0.671031, 3.237169], [7.79113, 1.966536, 3.953699], [10.092697, 3.115414, 5.159975], [5.718343, 2.952012, 16.067778], [10.173178, 8.103326, 15.372863], [7.943415, 1.680718, 14.446139], [5.720593, 2.965874, 13.505301], [10.165657, 8.117315, 12.61722], [7.942435, 1.679161, 11.699113], [5.715615, 2.970268, 10.775152], [5.712797, 0.396259, 9.858984], [7.937669, 1.690392, 8.965788], [5.713682, 2.969471, 8.032895], [5.70582, 0.408262, 7.108269], [7.938281, 1.687747, 6.383926], [5.801623, 5.414533, 17.310795], [8.075467, 6.608909, 18.509015], [10.297397, 7.906338, 19.181051], [5.857225, 5.316359, 20.148174], [8.081182, 6.605096, 21.085453], [10.305177, 7.892897, 21.984377], [7.785074, 4.546255, 0.465337], [10.021008, 5.819034, 1.367826], [12.243891, 7.117078, 2.30326], [7.793628, 4.530819, 3.242212], [10.01839, 5.825536, 3.954087], [12.321073, 6.974358, 5.159654], [7.951862, 6.821811, 16.059069], [7.951816, 4.243296, 15.364028], [10.174538, 5.537591, 14.446635], [7.945391, 6.815008, 13.504477], [7.942214, 4.254912, 12.613252], [10.173293, 5.542668, 11.699006], [7.941457, 6.826125, 10.774551], [7.941796, 4.254831, 9.859662], [10.166983, 5.550926, 8.966362], [7.940807, 6.827065, 8.03345], [7.934093, 4.267539, 7.107879], [10.166605, 5.5481, 6.384533]]}}, {"cell": "clean Σ5(310) tilt boundary", "k_mesh": [4, 3, 2], "energy_eV": -536478.7036538422, "stress_GPa": [[3.341, 0.0, -0.0], [0.0, 1.9473, -0.0], [-0.0, -0.0, 0.4191]], "total_site_moment_bohr_magnetons": 0.0, "start_made_by": "relaxation in the learned potential PET-OMat", "start_angstrom": {"symbols": ["Mo", "Mo", "Mo", "Mo", "Mo", "Mo", "Mo", "Mo", "Mo", "Mo", "Mo", "Mo", "Mo", "Mo", "Mo", "Mo", "Mo", "Mo", "Mo", "Mo", "Mo", "Mo", "Mo", "Mo", "Mo", "Mo", "Mo", "Mo", "Mo", "Mo", "Mo", "Mo", "Mo", "Mo", "Mo", "Mo", "Mo", "Mo", "Mo", "Mo", "Mo", "Mo", "Mo", "Mo", "Mo", "Mo", "Mo", "Mo", "Mo", "Mo", "Mo", "Mo", "Mo", "Mo", "Mo", "Mo", "Mo", "Mo", "Mo", "Mo", "Mo", "Mo", "Mo", "Mo", "Mo", "Mo", "Mo", "Mo", "Mo", "Mo", "Mo", "Mo", "Mo", "Mo", "Mo", "Mo", "Mo", "Mo", "Mo", "Mo", "Mo", "Mo", "Mo", "Mo", "Mo", "Mo", "Mo", "Mo", "Mo", "Mo", "Mo", "Mo", "Mo", "Mo", "Mo", "Mo", "Mo", "Mo", "Mo", "Mo", "Mo", "Mo", "Mo", "Mo", "Mo", "Mo", "Mo", "Mo"], "cell": [[9.4533, 0.0, 0.0], [0.0, 9.964653, 0.0], [0.0, 0.0, 18.447028]], "positions": [[1.595761, 3.231498, 14.533209], [3.253524, 1.236072, 15.439747], [3.229547, 4.246029, 16.446156], [1.664673, 2.236497, 17.459469], [0.089123, 0.262707, 18.42249], [3.229547, 3.235501, 0.988775], [1.677974, 1.263132, 1.995184], [1.595761, 4.250032, 2.901722], [3.5426, 2.213315, 4.105708], [1.96705, 0.285889, 13.329222], [2.338338, 3.231498, 12.125236], [0.680576, 1.236072, 11.218698], [3.855652, 4.246029, 10.212289], [2.269427, 2.236497, 9.198976], [0.693877, 0.262707, 8.235955], [3.855652, 3.235501, 7.222642], [2.256126, 1.263132, 6.216233], [2.338338, 4.250032, 5.309695], [3.171311, 8.213825, 14.533209], [4.829074, 6.218399, 15.439747], [4.805097, 9.228356, 16.446156], [3.240223, 7.218823, 17.459469], [1.664673, 5.245033, 18.42249], [4.805097, 8.217828, 0.988775], [3.253524, 6.245458, 1.995184], [3.171311, 9.232358, 2.901722], [5.11815, 7.195641, 4.105708], [3.5426, 5.268216, 13.329222], [3.913888, 8.213825, 12.125236], [2.256126, 6.218399, 11.218698], [5.431202, 9.228356, 10.212289], [3.844977, 7.218823, 9.198976], [2.269427, 5.245033, 8.235955], [5.431202, 8.217828, 7.222642], [3.831676, 6.245458, 6.216233], [3.913888, 9.232358, 5.309695], [4.746861, 3.231498, 14.533209], [6.404624, 1.236072, 15.439747], [6.380647, 4.246029, 16.446156], [4.815773, 2.236497, 17.459469], [3.240223, 0.262707, 18.42249], [6.380647, 3.235501, 0.988775], [4.829074, 1.263132, 1.995184], [4.746861, 4.250032, 2.901722], [6.6937, 2.213315, 4.105708], [5.11815, 0.285889, 13.329222], [5.489438, 3.231498, 12.125236], [3.831676, 1.236072, 11.218698], [7.006752, 4.246029, 10.212289], [5.420527, 2.236497, 9.198976], [3.844977, 0.262707, 8.235955], [7.006752, 3.235501, 7.222642], [5.407226, 1.263132, 6.216233], [5.489438, 4.250032, 5.309695], [6.322411, 8.213825, 14.533209], [7.980174, 6.218399, 15.439747], [7.956197, 9.228356, 16.446156], [6.391323, 7.218823, 17.459469], [4.815773, 5.245033, 18.42249], [7.956197, 8.217828, 0.988775], [6.404624, 6.245458, 1.995184], [6.322411, 9.232358, 2.901722], [8.26925, 7.195641, 4.105708], [6.6937, 5.268216, 13.329222], [7.064988, 8.213825, 12.125236], [5.407226, 6.218399, 11.218698], [8.582302, 9.228356, 10.212289], [6.996077, 7.218823, 9.198976], [5.420527, 5.245033, 8.235955], [8.582302, 8.217828, 7.222642], [6.982776, 6.245458, 6.216233], [7.064988, 9.232358, 5.309695], [7.897961, 3.231498, 14.533209], [0.102424, 1.236072, 15.439747], [0.078447, 4.246029, 16.446156], [7.966873, 2.236497, 17.459469], [6.391323, 0.262707, 18.42249], [0.078447, 3.235501, 0.988775], [7.980174, 1.263132, 1.995184], [7.897961, 4.250032, 2.901722], [0.3915, 2.213315, 4.105708], [8.26925, 0.285889, 13.329222], [8.640538, 3.231498, 12.125236], [6.982776, 1.236072, 11.218698], [0.704552, 4.246029, 10.212289], [8.571627, 2.236497, 9.198976], [6.996077, 0.262707, 8.235955], [0.704552, 3.235501, 7.222642], [8.558326, 1.263132, 6.216233], [8.640538, 4.250032, 5.309695], [0.020211, 8.213825, 14.533209], [1.677974, 6.218399, 15.439747], [1.653997, 9.228356, 16.446156], [0.089123, 7.218823, 17.459469], [7.966873, 5.245033, 18.42249], [1.653997, 8.217828, 0.988775], [0.102424, 6.245458, 1.995184], [0.020211, 9.232358, 2.901722], [1.96705, 7.195641, 4.105708], [0.3915, 5.268216, 13.329222], [0.762788, 8.213825, 12.125236], [8.558326, 6.218399, 11.218698], [2.280102, 9.228356, 10.212289], [0.693877, 7.218823, 9.198976], [8.571627, 5.245033, 8.235955], [2.280102, 8.217828, 7.222642], [0.680576, 6.245458, 6.216233], [0.762788, 9.232358, 5.309695]]}, "relaxed_by_dft_angstrom": {"symbols": ["Mo", "Mo", "Mo", "Mo", "Mo", "Mo", "Mo", "Mo", "Mo", "Mo", "Mo", "Mo", "Mo", "Mo", "Mo", "Mo", "Mo", "Mo", "Mo", "Mo", "Mo", "Mo", "Mo", "Mo", "Mo", "Mo", "Mo", "Mo", "Mo", "Mo", "Mo", "Mo", "Mo", "Mo", "Mo", "Mo", "Mo", "Mo", "Mo", "Mo", "Mo", "Mo", "Mo", "Mo", "Mo", "Mo", "Mo", "Mo", "Mo", "Mo", "Mo", "Mo", "Mo", "Mo", "Mo", "Mo", "Mo", "Mo", "Mo", "Mo", "Mo", "Mo", "Mo", "Mo", "Mo", "Mo", "Mo", "Mo", "Mo", "Mo", "Mo", "Mo", "Mo", "Mo", "Mo", "Mo", "Mo", "Mo", "Mo", "Mo", "Mo", "Mo", "Mo", "Mo", "Mo", "Mo", "Mo", "Mo", "Mo", "Mo", "Mo", "Mo", "Mo", "Mo", "Mo", "Mo", "Mo", "Mo", "Mo", "Mo", "Mo", "Mo", "Mo", "Mo", "Mo", "Mo", "Mo", "Mo"], "cell": [[9.4533, 0.0, 0.0], [0.0, 9.964653, 0.0], [0.0, 0.0, 18.447028]], "positions": [[1.545399, 3.231397, 14.525687], [3.215386, 1.236383, 15.444027], [3.210681, 4.246553, 16.451432], [1.638104, 2.239576, 17.453276], [0.062554, 0.259628, 18.428683], [3.210681, 3.234977, 0.983498], [1.639836, 1.262821, 1.990903], [1.545399, 4.250133, 2.909244], [3.5426, 2.216938, 4.105708], [1.96705, 0.282266, 13.329222], [2.388701, 3.231397, 12.132758], [0.718713, 1.236383, 11.214417], [3.874518, 4.246553, 10.207012], [2.295996, 2.239576, 9.205169], [0.720446, 0.259628, 8.229762], [3.874518, 3.234977, 7.227918], [2.294263, 1.262821, 6.220513], [2.388701, 4.250133, 5.302173], [3.120949, 8.213724, 14.525687], [4.790936, 6.218709, 15.444027], [4.786231, 9.22888, 16.451432], [3.213654, 7.221902, 17.453276], [1.638104, 5.241955, 18.428683], [4.786231, 8.217304, 0.983498], [3.215386, 6.245147, 1.990903], [3.120949, 9.23246, 2.909244], [5.11815, 7.199264, 4.105708], [3.5426, 5.264593, 13.329222], [3.964251, 8.213724, 12.132758], [2.294263, 6.218709, 11.214417], [5.450068, 9.22888, 10.207012], [3.871546, 7.221902, 9.205169], [2.295996, 5.241955, 8.229762], [5.450068, 8.217304, 7.227918], [3.869813, 6.245147, 6.220513], [3.964251, 9.23246, 5.302173], [4.696499, 3.231397, 14.525687], [6.366486, 1.236383, 15.444027], [6.361781, 4.246553, 16.451432], [4.789204, 2.239576, 17.453276], [3.213654, 0.259628, 18.428683], [6.361781, 3.234977, 0.983498], [4.790936, 1.262821, 1.990903], [4.696499, 4.250133, 2.909244], [6.6937, 2.216938, 4.105708], [5.11815, 0.282266, 13.329222], [5.539801, 3.231397, 12.132758], [3.869813, 1.236383, 11.214417], [7.025618, 4.246553, 10.207012], [5.447096, 2.239576, 9.205169], [3.871546, 0.259628, 8.229762], [7.025618, 3.234977, 7.227918], [5.445363, 1.262821, 6.220513], [5.539801, 4.250133, 5.302173], [6.272049, 8.213724, 14.525687], [7.942036, 6.218709, 15.444027], [7.937331, 9.22888, 16.451432], [6.364754, 7.221902, 17.453276], [4.789204, 5.241955, 18.428683], [7.937331, 8.217304, 0.983498], [6.366486, 6.245147, 1.990903], [6.272049, 9.23246, 2.909244], [8.26925, 7.199264, 4.105708], [6.6937, 5.264593, 13.329222], [7.115351, 8.213724, 12.132758], [5.445363, 6.218709, 11.214417], [8.601168, 9.22888, 10.207012], [7.022646, 7.221902, 9.205169], [5.447096, 5.241955, 8.229762], [8.601168, 8.217304, 7.227918], [7.020913, 6.245147, 6.220513], [7.115351, 9.23246, 5.302173], [7.847599, 3.231397, 14.525687], [0.064286, 1.236383, 15.444027], [0.059581, 4.246553, 16.451432], [7.940304, 2.239576, 17.453276], [6.364754, 0.259628, 18.428683], [0.059581, 3.234977, 0.983498], [7.942036, 1.262821, 1.990903], [7.847599, 4.250133, 2.909244], [0.3915, 2.216938, 4.105708], [8.26925, 0.282266, 13.329222], [8.690901, 3.231397, 12.132758], [7.020913, 1.236383, 11.214417], [0.723418, 4.246553, 10.207012], [8.598196, 2.239576, 9.205169], [7.022646, 0.259628, 8.229762], [0.723418, 3.234977, 7.227918], [8.596463, 1.262821, 6.220513], [8.690901, 4.250133, 5.302173], [-0.030151, 8.213724, 14.525687], [1.639836, 6.218709, 15.444027], [1.635131, 9.22888, 16.451432], [0.062554, 7.221902, 17.453276], [7.940304, 5.241955, 18.428683], [1.635131, 8.217304, 0.983498], [0.064286, 6.245147, 1.990903], [-0.030151, 9.23246, 2.909244], [1.96705, 7.199264, 4.105708], [0.3915, 5.264593, 13.329222], [0.813151, 8.213724, 12.132758], [8.596463, 6.218709, 11.214417], [2.298968, 9.22888, 10.207012], [0.720446, 7.221902, 9.205169], [8.598196, 5.241955, 8.229762], [2.298968, 8.217304, 7.227918], [0.718713, 6.245147, 6.220513], [0.813151, 9.23246, 5.302173]]}}, {"cell": "Σ5(310) tilt boundary with one Ir", "site": "in place of one Mo, 0.1 Å from site 2, with like sites only 2.54 Å apart, 13 neighbours at 2.54–3.48 Å and the next at 4.07", "energy_from_the_grain_eV": -0.872, "k_mesh": [4, 3, 2], "energy_eV": -543460.3910504483, "stress_GPa": [[3.6614, -0.0492, 0.2051], [-0.0492, 2.3617, 0.1111], [0.2051, 0.1111, 0.5212]], "total_site_moment_bohr_magnetons": 0.0, "start_made_by": "relaxation in the learned potential PET-OMat", "start_angstrom": {"symbols": ["Mo", "Mo", "Mo", "Mo", "Mo", "Mo", "Mo", "Mo", "Mo", "Mo", "Mo", "Mo", "Mo", "Mo", "Mo", "Mo", "Mo", "Mo", "Mo", "Mo", "Mo", "Mo", "Mo", "Mo", "Mo", "Mo", "Mo", "Mo", "Mo", "Mo", "Mo", "Mo", "Mo", "Mo", "Mo", "Mo", "Mo", "Mo", "Mo", "Mo", "Mo", "Mo", "Mo", "Mo", "Mo", "Mo", "Mo", "Mo", "Mo", "Mo", "Mo", "Mo", "Mo", "Mo", "Mo", "Mo", "Mo", "Mo", "Mo", "Mo", "Mo", "Ir", "Mo", "Mo", "Mo", "Mo", "Mo", "Mo", "Mo", "Mo", "Mo", "Mo", "Mo", "Mo", "Mo", "Mo", "Mo", "Mo", "Mo", "Mo", "Mo", "Mo", "Mo", "Mo", "Mo", "Mo", "Mo", "Mo", "Mo", "Mo", "Mo", "Mo", "Mo", "Mo", "Mo", "Mo", "Mo", "Mo", "Mo", "Mo", "Mo", "Mo", "Mo", "Mo", "Mo", "Mo", "Mo", "Mo"], "cell": [[9.4533, 0.0, 0.0], [0.0, 9.964653, 0.0], [0.0, 0.0, 18.447028]], "positions": [[1.552994, 3.234095, 14.534071], [3.224757, 1.239341, 15.454823], [3.221063, 4.249147, 16.457577], [1.653906, 2.243744, 17.466037], [0.080815, 0.268562, 18.437181], [3.216163, 3.250906, 0.989451], [1.670707, 1.262737, 2.009484], [1.551927, 4.261852, 2.91594], [3.548437, 2.214253, 4.102432], [1.96852, 0.286367, 13.337491], [2.382847, 3.233629, 12.138667], [0.711727, 1.238285, 11.219751], [3.867216, 4.247741, 10.213343], [2.284547, 2.23949, 9.211814], [0.705606, 0.257388, 8.233401], [3.861641, 3.236718, 7.234971], [2.275596, 1.262304, 6.227038], [2.377959, 4.247961, 5.310709], [3.128106, 8.220071, 14.530235], [4.79779, 6.222678, 15.451843], [4.798515, 9.233732, 16.464773], [3.21617, 7.219928, 17.445382], [1.650029, 5.248305, 18.434945], [4.784627, 8.208497, 0.972033], [3.227886, 6.254687, 1.997597], [3.171288, 9.228759, 2.909338], [5.108313, 7.178373, 4.133774], [3.545151, 5.264817, 13.335825], [3.960621, 8.216511, 12.139164], [2.288638, 6.221278, 11.221251], [5.442527, 9.230071, 10.214274], [3.860832, 7.222338, 9.210677], [2.284208, 5.24182, 8.238013], [5.438871, 8.222476, 7.233298], [3.859991, 6.245477, 6.222962], [3.925859, 9.234353, 5.327291], [4.704971, 3.233643, 14.537264], [6.373418, 1.238898, 15.460995], [6.370739, 4.250386, 16.462714], [4.803412, 2.240069, 17.475661], [3.234272, 0.265956, 18.445206], [6.369657, 3.244621, 0.996887], [4.83205, 1.255843, 2.029752], [4.70612, 4.264959, 2.914895], [6.693581, 2.186894, 4.092336], [5.120627, 0.287092, 13.338763], [5.534987, 3.234774, 12.140499], [3.862867, 1.239025, 11.223574], [7.018706, 4.247782, 10.212746], [5.436618, 2.240842, 9.215474], [3.857833, 0.261372, 8.243228], [7.015157, 3.230968, 7.235144], [5.426919, 1.261922, 6.243621], [5.531223, 4.240409, 5.307321], [6.27817, 8.221156, 14.533826], [7.946779, 6.223151, 15.450931], [7.949416, 9.236696, 16.458947], [6.376015, 7.229036, 17.461031], [4.801778, 5.24737, 18.438993], [7.976546, 8.220033, 0.963087], [6.380189, 6.285352, 2.009169], [6.366053, 9.228002, 2.845499], [8.274368, 7.173728, 4.129236], [6.694832, 5.267176, 13.335758], [7.111404, 8.215919, 12.13867], [5.440127, 6.221045, 11.220685], [8.592808, 9.227958, 10.210038], [7.013038, 7.222861, 9.207506], [5.4378, 5.24384, 8.23479], [8.579021, 8.218371, 7.221634], [7.005328, 6.243775, 6.219434], [7.051736, 9.249427, 5.28112], [7.852367, 3.235403, 14.532285], [0.070664, 1.240608, 15.451472], [0.068241, 4.250244, 16.455345], [7.954005, 2.247276, 17.462942], [6.383576, 0.260984, 18.448437], [0.079357, 3.257908, 0.986276], [7.99208, 1.306534, 1.985933], [7.846669, 4.262069, 2.918653], [0.389019, 2.217154, 4.105736], [8.269713, 0.2867, 13.336835], [8.68531, 3.232981, 12.138088], [7.014066, 1.238617, 11.220246], [0.715951, 4.247286, 10.211086], [8.587902, 2.237448, 9.207545], [7.0115, 0.255856, 8.232287], [0.711694, 3.231931, 7.231941], [8.567511, 1.241912, 6.214747], [8.675301, 4.239624, 5.309102], [-0.025595, 8.220517, 14.527185], [1.645493, 6.223158, 15.449001], [1.648203, 9.236158, 16.460896], [0.084454, 7.222638, 17.442078], [7.949226, 5.251189, 18.438991], [1.651424, 8.228644, 0.995905], [0.074077, 6.260848, 1.992799], [-0.031727, 9.237397, 2.908923], [1.961225, 7.204579, 4.106545], [0.392911, 5.265218, 13.334177], [0.808525, 8.215943, 12.136992], [8.590685, 6.220666, 11.219222], [2.290057, 9.22949, 10.213497], [0.707947, 7.221122, 9.209619], [8.587753, 5.242851, 8.233095], [2.280939, 8.216595, 7.234942], [0.708069, 6.241333, 6.223147], [0.790752, 9.230886, 5.302859]]}, "relaxed_by_dft_angstrom": {"symbols": ["Mo", "Mo", "Mo", "Mo", "Mo", "Mo", "Mo", "Mo", "Mo", "Mo", "Mo", "Mo", "Mo", "Mo", "Mo", "Mo", "Mo", "Mo", "Mo", "Mo", "Mo", "Mo", "Mo", "Mo", "Mo", "Mo", "Mo", "Mo", "Mo", "Mo", "Mo", "Mo", "Mo", "Mo", "Mo", "Mo", "Mo", "Mo", "Mo", "Mo", "Mo", "Mo", "Mo", "Mo", "Mo", "Mo", "Mo", "Mo", "Mo", "Mo", "Mo", "Mo", "Mo", "Mo", "Mo", "Mo", "Mo", "Mo", "Mo", "Mo", "Mo", "Ir", "Mo", "Mo", "Mo", "Mo", "Mo", "Mo", "Mo", "Mo", "Mo", "Mo", "Mo", "Mo", "Mo", "Mo", "Mo", "Mo", "Mo", "Mo", "Mo", "Mo", "Mo", "Mo", "Mo", "Mo", "Mo", "Mo", "Mo", "Mo", "Mo", "Mo", "Mo", "Mo", "Mo", "Mo", "Mo", "Mo", "Mo", "Mo", "Mo", "Mo", "Mo", "Mo", "Mo", "Mo", "Mo", "Mo"], "cell": [[9.4533, 0.0, 0.0], [0.0, 9.964653, 0.0], [0.0, 0.0, 18.447028]], "positions": [[1.552819, 3.240171, 14.53704], [3.225707, 1.244007, 15.454902], [3.217374, 4.2525, 16.455411], [1.650067, 2.248633, 17.466241], [0.077641, 0.273862, 18.437408], [3.211245, 3.255096, 0.991174], [1.673718, 1.262389, 2.008404], [1.553093, 4.263649, 2.918737], [3.543825, 2.212921, 4.100886], [1.966273, 0.29131, 13.339445], [2.386944, 3.232076, 12.140822], [0.712027, 1.237228, 11.215921], [3.870294, 4.246349, 10.212667], [2.289044, 2.23805, 9.211547], [0.710492, 0.25665, 8.228433], [3.865926, 3.234293, 7.233307], [2.274197, 1.261466, 6.222226], [2.374432, 4.244207, 5.309995], [3.12658, 8.224031, 14.528709], [4.79598, 6.225129, 15.45259], [4.794613, 9.236894, 16.460288], [3.214512, 7.224431, 17.447194], [1.647087, 5.25196, 18.437939], [4.779616, 8.21549, 0.974731], [3.228026, 6.261194, 1.988891], [3.166194, 9.228083, 2.910586], [5.112204, 7.165173, 4.147684], [3.542108, 5.268481, 13.337617], [3.963268, 8.217039, 12.141721], [2.287132, 6.219577, 11.222044], [5.445981, 9.228858, 10.216368], [3.866106, 7.222137, 9.207632], [2.286606, 5.243488, 8.240137], [5.447961, 8.219516, 7.232781], [3.85909, 6.241555, 6.218939], [3.939356, 9.238069, 5.314247], [4.703694, 3.236758, 14.534497], [6.374806, 1.242729, 15.465606], [6.367258, 4.257031, 16.458422], [4.798029, 2.241865, 17.474827], [3.232063, 0.267836, 18.446393], [6.360501, 3.25349, 0.998874], [4.84502, 1.248669, 2.032322], [4.704024, 4.270963, 2.919285], [6.682085, 2.155388, 4.081344], [5.11973, 0.289933, 13.336824], [5.539454, 3.235267, 12.142125], [3.862303, 1.236058, 11.219404], [7.022639, 4.246598, 10.212944], [5.441842, 2.238977, 9.218504], [3.860531, 0.26004, 8.238423], [7.017738, 3.229773, 7.236379], [5.422355, 1.26295, 6.249068], [5.53226, 4.225614, 5.306371], [6.274553, 8.223461, 14.530924], [7.945729, 6.225442, 15.452151], [7.947156, 9.239864, 16.454574], [6.370872, 7.236567, 17.461957], [4.79768, 5.249734, 18.438163], [7.969442, 8.222101, 0.964728], [6.377735, 6.288917, 2.003849], [6.391283, 9.212386, 2.842871], [8.277719, 7.155271, 4.143846], [6.694745, 5.270081, 13.329789], [7.113838, 8.216906, 12.141789], [5.438376, 6.219069, 11.218548], [8.597344, 9.225202, 10.21199], [7.016782, 7.221167, 9.209382], [5.441072, 5.241776, 8.235199], [8.589345, 8.220137, 7.222023], [7.000929, 6.236169, 6.225015], [7.051502, 9.236065, 5.295972], [7.849039, 3.23828, 14.529204], [0.074719, 1.246281, 15.451226], [0.065231, 4.252372, 16.452063], [7.949737, 2.252386, 17.458062], [6.380948, 0.270821, 18.450702], [0.072584, 3.259723, 0.990337], [7.989371, 1.30794, 1.973975], [7.844887, 4.257022, 2.923139], [0.382241, 2.217102, 4.103773], [8.268251, 0.293159, 13.337587], [8.690444, 3.232799, 12.141183], [7.014417, 1.237998, 11.21922], [0.720385, 4.246876, 10.213705], [8.592491, 2.234898, 9.20841], [7.017247, 0.258042, 8.236658], [0.716894, 3.23059, 7.234607], [8.564149, 1.241596, 6.210663], [8.66921, 4.22943, 5.308815], [-0.031667, 8.22517, 14.524278], [1.645778, 6.226541, 15.452972], [1.644342, 9.238722, 16.457256], [0.078605, 7.227297, 17.444486], [7.946612, 5.256799, 18.440921], [1.644536, 8.23337, 0.999018], [0.07116, 6.263547, 1.990328], [-0.055724, 9.236943, 2.920009], [1.963861, 7.192195, 4.106333], [0.393855, 5.267948, 13.331313], [0.810956, 8.217232, 12.137075], [8.590717, 6.219268, 11.218448], [2.292811, 9.227946, 10.214331], [0.713146, 7.220042, 9.208391], [8.590674, 5.239744, 8.234346], [2.287467, 8.2157, 7.232662], [0.708108, 6.238173, 6.22129], [0.806303, 9.228641, 5.296283]]}}, {"cell": "Σ5(310) tilt boundary with one Ir", "site": "in place of one Mo, 0.2 Å from site 1, 14 neighbours at 2.60–3.38 Å and the next at 4.03", "energy_from_the_grain_eV": -0.714, "k_mesh": [4, 3, 2], "energy_eV": -543460.2324944956, "stress_GPa": [[3.6921, -0.0, 0.1189], [-0.0, 2.3357, -0.0], [0.1189, -0.0, 0.6055]], "total_site_moment_bohr_magnetons": 0.0, "start_made_by": "relaxation in the learned potential PET-OMat", "start_angstrom": {"symbols": ["Mo", "Mo", "Mo", "Mo", "Mo", "Mo", "Mo", "Mo", "Mo", "Mo", "Mo", "Mo", "Mo", "Mo", "Mo", "Mo", "Mo", "Mo", "Mo", "Mo", "Mo", "Mo", "Mo", "Mo", "Mo", "Mo", "Mo", "Mo", "Mo", "Mo", "Mo", "Mo", "Mo", "Mo", "Mo", "Mo", "Mo", "Mo", "Mo", "Mo", "Mo", "Mo", "Mo", "Mo", "Ir", "Mo", "Mo", "Mo", "Mo", "Mo", "Mo", "Mo", "Mo", "Mo", "Mo", "Mo", "Mo", "Mo", "Mo", "Mo", "Mo", "Mo", "Mo", "Mo", "Mo", "Mo", "Mo", "Mo", "Mo", "Mo", "Mo", "Mo", "Mo", "Mo", "Mo", "Mo", "Mo", "Mo", "Mo", "Mo", "Mo", "Mo", "Mo", "Mo", "Mo", "Mo", "Mo", "Mo", "Mo", "Mo", "Mo", "Mo", "Mo", "Mo", "Mo", "Mo", "Mo", "Mo", "Mo", "Mo", "Mo", "Mo", "Mo", "Mo", "Mo", "Mo", "Mo", "Mo"], "cell": [[9.4533, 0.0, 0.0], [0.0, 9.964653, 0.0], [0.0, 0.0, 18.447028]], "positions": [[1.550737, 3.234406, 14.532351], [3.221185, 1.238481, 15.448524], [3.217814, 4.247932, 16.459495], [1.645871, 2.24189, 17.46108], [0.082212, 0.257383, 18.422814], [3.217475, 3.234922, 0.993505], [1.647788, 1.268626, 2.001727], [1.555604, 4.245996, 2.91602], [3.576384, 2.224836, 4.127237], [1.968191, 0.282406, 13.334997], [2.385646, 3.234406, 12.137644], [0.715196, 1.238481, 11.22147], [3.870629, 4.247902, 10.20988], [2.290512, 2.24189, 9.208915], [0.714294, 0.258569, 8.239106], [3.875414, 3.237295, 7.228384], [2.288593, 1.268626, 6.221239], [2.380779, 4.245996, 5.306947], [3.126757, 8.214541, 14.531751], [4.796293, 6.219922, 15.452149], [4.793154, 9.230625, 16.459149], [3.221419, 7.22241, 17.460125], [1.646053, 5.243677, 18.439514], [4.795858, 8.222486, 0.99469], [3.226588, 6.247896, 2.002054], [3.13031, 9.241741, 2.91592], [5.121701, 7.210008, 4.112304], [3.54408, 5.266399, 13.335062], [3.961343, 8.214291, 12.138206], [2.29125, 6.219801, 11.217874], [5.445434, 9.230978, 10.212245], [3.865698, 7.221363, 9.209254], [2.29033, 5.243677, 8.23048], [5.445079, 8.224724, 7.231706], [3.858931, 6.251227, 6.221491], [3.961611, 9.242596, 5.318839], [4.701744, 3.234106, 14.532233], [6.371547, 1.23899, 15.450575], [6.368589, 4.24782, 16.461968], [4.797505, 2.241172, 17.462516], [3.222089, 0.258569, 18.430888], [6.368438, 3.242691, 0.989976], [4.791661, 1.268552, 1.994617], [4.704762, 4.257006, 2.918093], [6.694841, 2.124535, 4.111483], [5.119724, 0.282285, 13.335627], [5.537665, 3.234719, 12.137571], [3.866988, 1.239004, 11.223679], [7.021092, 4.24782, 10.208025], [5.440705, 2.241668, 9.208554], [3.854171, 0.257383, 8.24718], [7.021243, 3.242691, 7.23299], [5.440084, 1.265111, 6.236069], [5.546137, 4.264897, 5.307799], [6.277736, 8.214741, 14.532251], [7.946691, 6.219755, 15.453349], [7.944247, 9.230978, 16.457749], [6.372333, 7.223966, 17.463155], [4.798508, 5.243846, 18.438682], [7.944602, 8.224724, 0.991259], [6.381241, 6.250451, 2.005806], [6.279047, 9.252165, 2.91321], [8.267981, 7.210008, 4.110663], [6.694841, 5.266969, 13.334997], [7.111948, 8.214741, 12.137744], [5.44299, 6.219755, 11.216645], [8.596528, 9.230625, 10.210845], [7.01735, 7.223966, 9.20684], [5.441196, 5.243663, 8.226955], [8.593824, 8.222486, 7.228275], [7.008441, 6.250451, 6.217159], [7.110636, 9.252165, 5.309756], [7.852019, 3.234719, 14.532424], [0.069394, 1.239004, 15.446315], [0.065752, 4.247902, 16.460113], [7.948978, 2.241668, 17.461441], [6.378542, 0.263892, 18.436649], [0.060967, 3.237295, 0.994581], [7.949597, 1.265111, 1.986897], [7.843546, 4.264897, 2.915168], [0.359999, 2.224836, 4.09573], [8.269959, 0.282285, 13.334368], [8.687939, 3.234106, 12.137762], [7.018134, 1.23899, 11.219419], [0.718567, 4.247932, 10.210499], [8.592178, 2.241172, 9.207478], [7.011142, 0.263892, 8.233345], [0.718907, 3.234922, 7.229461], [8.59802, 1.268552, 6.228349], [8.684921, 4.257006, 5.304874], [-0.02496, 8.214291, 14.531789], [1.645132, 6.219801, 15.45212], [1.641918, 9.230489, 16.456548], [0.070685, 7.221363, 17.460741], [7.948487, 5.243663, 18.44304], [1.645247, 8.220067, 0.988867], [0.07745, 6.251227, 2.001475], [-0.025228, 9.242596, 2.904128], [1.968191, 7.20695, 4.111483], [0.392302, 5.266399, 13.334932], [0.809627, 8.214541, 12.138244], [8.593389, 6.219922, 11.217845], [2.294464, 9.230489, 10.213446], [0.714965, 7.22241, 9.209869], [8.591176, 5.243846, 8.231312], [2.291134, 8.220067, 7.234099], [0.709793, 6.247896, 6.220912], [0.806074, 9.241741, 5.307047]]}, "relaxed_by_dft_angstrom": {"symbols": ["Mo", "Mo", "Mo", "Mo", "Mo", "Mo", "Mo", "Mo", "Mo", "Mo", "Mo", "Mo", "Mo", "Mo", "Mo", "Mo", "Mo", "Mo", "Mo", "Mo", "Mo", "Mo", "Mo", "Mo", "Mo", "Mo", "Mo", "Mo", "Mo", "Mo", "Mo", "Mo", "Mo", "Mo", "Mo", "Mo", "Mo", "Mo", "Mo", "Mo", "Mo", "Mo", "Mo", "Mo", "Ir", "Mo", "Mo", "Mo", "Mo", "Mo", "Mo", "Mo", "Mo", "Mo", "Mo", "Mo", "Mo", "Mo", "Mo", "Mo", "Mo", "Mo", "Mo", "Mo", "Mo", "Mo", "Mo", "Mo", "Mo", "Mo", "Mo", "Mo", "Mo", "Mo", "Mo", "Mo", "Mo", "Mo", "Mo", "Mo", "Mo", "Mo", "Mo", "Mo", "Mo", "Mo", "Mo", "Mo", "Mo", "Mo", "Mo", "Mo", "Mo", "Mo", "Mo", "Mo", "Mo", "Mo", "Mo", "Mo", "Mo", "Mo", "Mo", "Mo", "Mo", "Mo", "Mo", "Mo"], "cell": [[9.4533, 0.0, 0.0], [0.0, 9.964653, 0.0], [0.0, 0.0, 18.447028]], "positions": [[1.548012, 3.236135, 14.532469], [3.221043, 1.238338, 15.448404], [3.21298, 4.248949, 16.459575], [1.641614, 2.243093, 17.462756], [0.081285, 0.255356, 18.419342], [3.210061, 3.234556, 0.994243], [1.657752, 1.269574, 2.005843], [1.541049, 4.244812, 2.919406], [3.588234, 2.224033, 4.142332], [1.968191, 0.282492, 13.334997], [2.38837, 3.236135, 12.137525], [0.715339, 1.238338, 11.22159], [3.87394, 4.249111, 10.212326], [2.294768, 2.243093, 9.207238], [0.714458, 0.260842, 8.237262], [3.880342, 3.234742, 7.22973], [2.27863, 1.269574, 6.217123], [2.395334, 4.244812, 5.30356], [3.125236, 8.215673, 14.533188], [4.796161, 6.221634, 15.453444], [4.790279, 9.231705, 16.459552], [3.217807, 7.224423, 17.462413], [1.641906, 5.246836, 18.440193], [4.793673, 8.227259, 0.99838], [3.226647, 6.24807, 1.999369], [3.138152, 9.237873, 2.916985], [5.120961, 7.21372, 4.122031], [3.545116, 5.266421, 13.335681], [3.96605, 8.215227, 12.141317], [2.292319, 6.222056, 11.216527], [5.448302, 9.233123, 10.21568], [3.868414, 7.220465, 9.208132], [2.294476, 5.246836, 8.229801], [5.445343, 8.224599, 7.232041], [3.86417, 6.245449, 6.221229], [3.959788, 9.242773, 5.317942], [4.697357, 3.239667, 14.532751], [6.372369, 1.241115, 15.448648], [6.365829, 4.250958, 16.464607], [4.792153, 2.243297, 17.460555], [3.221925, 0.260842, 18.432732], [6.359974, 3.2464, 0.99397], [4.804288, 1.284868, 1.992777], [4.69159, 4.271071, 2.921667], [6.694841, 1.983832, 4.111483], [5.119854, 0.287928, 13.336226], [5.542437, 3.240492, 12.143274], [3.865565, 1.239852, 11.222157], [7.023853, 4.250958, 10.205387], [5.44431, 2.246725, 9.217359], [3.855097, 0.255356, 8.250653], [7.029708, 3.2464, 7.228996], [5.427666, 1.274223, 6.264197], [5.583361, 4.22633, 5.269803], [6.274551, 8.216608, 14.529969], [7.945914, 6.221933, 15.461045], [7.941381, 9.233123, 16.454314], [6.369007, 7.227056, 17.465579], [4.793653, 5.249126, 18.438966], [7.944339, 8.224599, 0.990925], [6.385406, 6.244871, 2.015145], [6.293216, 9.258792, 2.915618], [8.268721, 7.21372, 4.100935], [6.694841, 5.275112, 13.334997], [7.115132, 8.216608, 12.140025], [5.443768, 6.221933, 11.208949], [8.599403, 9.231705, 10.210442], [7.020676, 7.227056, 9.204415], [5.444519, 5.243427, 8.213733], [8.596009, 8.227259, 7.224586], [7.004276, 6.244871, 6.207821], [7.096466, 9.258792, 5.307349], [7.847245, 3.240492, 14.52672], [0.070817, 1.239852, 15.447838], [0.062443, 4.249111, 16.457669], [7.945372, 2.246725, 17.452635], [6.379973, 0.268147, 18.434492], [0.05604, 3.234742, 0.993236], [7.962016, 1.274223, 1.95877], [7.806322, 4.22633, 2.953163], [0.348148, 2.224033, 4.080635], [8.269828, 0.287928, 13.333768], [8.692326, 3.239667, 12.137243], [7.017314, 1.241115, 11.221346], [0.723402, 4.248949, 10.210419], [8.59753, 2.243297, 9.209439], [7.00971, 0.268147, 8.235502], [0.726321, 3.234556, 7.228724], [8.585395, 1.284868, 6.23019], [8.698093, 4.271071, 5.301299], [-0.029668, 8.215227, 14.528678], [1.644064, 6.222056, 15.453467], [1.639009, 9.230489, 16.457228], [0.067968, 7.220465, 17.461863], [7.945164, 5.243427, 18.456262], [1.641276, 8.222629, 0.992006], [0.072212, 6.245449, 2.001738], [-0.023405, 9.242773, 2.905024], [1.968191, 7.201678, 4.111483], [0.391266, 5.266421, 13.334313], [0.811146, 8.215673, 12.136806], [8.593522, 6.221634, 11.21655], [2.297374, 9.230489, 10.212766], [0.718575, 7.224423, 9.207581], [8.596029, 5.249126, 8.231028], [2.295107, 8.222629, 7.23096], [0.709736, 6.24807, 6.223598], [0.79823, 9.237873, 5.305981]]}}, {"cell": "Σ5(310) tilt boundary with one Ir", "site": "in place of one Mo, 0.1 Å from site 3, 13 neighbours at 2.66–3.18 Å and the next at 4.13", "energy_from_the_grain_eV": -0.634, "k_mesh": [4, 3, 2], "energy_eV": -543460.152749235, "stress_GPa": [[3.7557, -0.0809, -0.0111], [-0.0809, 2.259, 0.3155], [-0.0111, 0.3155, 0.4334]], "total_site_moment_bohr_magnetons": 0.0, "start_made_by": "relaxation in the learned potential PET-OMat", "start_angstrom": {"symbols": ["Mo", "Mo", "Mo", "Mo", "Mo", "Mo", "Mo", "Mo", "Mo", "Mo", "Mo", "Mo", "Mo", "Mo", "Mo", "Mo", "Mo", "Mo", "Mo", "Mo", "Mo", "Mo", "Mo", "Mo", "Mo", "Mo", "Mo", "Mo", "Mo", "Mo", "Mo", "Mo", "Mo", "Mo", "Mo", "Mo", "Mo", "Mo", "Mo", "Mo", "Mo", "Mo", "Ir", "Mo", "Mo", "Mo", "Mo", "Mo", "Mo", "Mo", "Mo", "Mo", "Mo", "Mo", "Mo", "Mo", "Mo", "Mo", "Mo", "Mo", "Mo", "Mo", "Mo", "Mo", "Mo", "Mo", "Mo", "Mo", "Mo", "Mo", "Mo", "Mo", "Mo", "Mo", "Mo", "Mo", "Mo", "Mo", "Mo", "Mo", "Mo", "Mo", "Mo", "Mo", "Mo", "Mo", "Mo", "Mo", "Mo", "Mo", "Mo", "Mo", "Mo", "Mo", "Mo", "Mo", "Mo", "Mo", "Mo", "Mo", "Mo", "Mo", "Mo", "Mo", "Mo", "Mo", "Mo", "Mo"], "cell": [[9.4533, 0.0, 0.0], [0.0, 9.964653, 0.0], [0.0, 0.0, 18.447028]], "positions": [[1.551919, 3.241615, 14.531882], [3.216517, 1.249813, 15.456397], [3.215185, 4.266556, 16.455985], [1.641526, 2.25687, 17.456459], [0.071674, 0.277651, 18.441586], [3.182247, 3.297223, 0.962259], [1.671752, 1.286442, 1.986791], [1.55102, 4.25559, 2.906335], [3.565406, 2.148046, 4.153065], [1.970976, 0.28631, 13.33462], [2.390465, 3.228407, 12.139467], [0.718108, 1.232244, 11.219783], [3.876344, 4.237067, 10.212276], [2.295901, 2.228818, 9.20971], [0.718294, 0.248166, 8.23826], [3.876133, 3.220143, 7.229457], [2.292666, 1.245918, 6.225717], [2.401792, 4.22046, 5.29379], [3.128568, 8.226804, 14.536141], [4.79159, 6.232399, 15.452113], [4.788891, 9.247615, 16.460992], [3.21785, 7.244543, 17.468509], [1.634043, 5.277596, 18.429604], [4.779235, 8.2633, 1.001538], [3.232938, 6.262047, 2.011086], [3.091919, 9.251253, 2.949672], [5.122778, 7.192688, 4.108368], [3.545974, 5.267035, 13.335104], [3.967159, 8.210322, 12.141714], [2.294724, 6.212364, 11.218847], [5.451589, 9.220917, 10.216049], [3.872253, 7.209991, 9.21541], [2.298567, 5.226411, 8.232818], [5.451689, 8.201208, 7.241662], [3.87282, 6.224509, 6.233205], [3.945429, 9.194044, 5.331603], [4.70217, 3.241383, 14.539582], [6.365247, 1.250129, 15.451648], [6.364643, 4.264561, 16.455637], [4.794428, 2.253119, 17.479382], [3.20563, 0.270434, 18.426126], [6.388774, 3.282325, 0.962783], [4.79795, 1.333845, 1.92801], [4.70324, 4.201406, 2.890839], [6.699695, 2.215687, 4.137348], [5.120356, 0.287827, 13.336891], [5.54083, 3.228695, 12.140931], [3.869397, 1.231942, 11.219991], [7.02665, 4.237687, 10.211816], [5.447917, 2.22926, 9.208241], [3.871955, 0.247244, 8.239569], [7.026108, 3.22446, 7.228763], [5.439959, 1.243929, 6.220248], [5.538991, 4.241104, 5.292951], [6.275938, 8.225612, 14.534387], [7.942525, 6.232165, 15.445827], [7.946705, 9.238415, 16.449964], [6.366372, 7.240767, 17.465085], [4.79308, 5.269874, 18.439077], [7.930028, 8.241728, 1.003795], [6.369089, 6.268381, 2.004533], [6.224966, 9.26203, 2.943545], [8.271904, 7.194197, 4.110773], [6.695094, 5.268124, 13.334514], [7.117728, 8.210958, 12.141154], [5.445427, 6.213363, 11.218323], [8.602004, 9.221951, 10.212437], [7.024072, 7.211061, 9.212531], [5.449475, 5.226762, 8.233755], [8.599593, 8.203174, 7.23477], [7.024373, 6.23125, 6.225358], [7.102753, 9.213462, 5.300771], [7.850044, 3.242579, 14.53123], [0.06496, 1.24949, 15.45057], [0.063358, 4.264333, 16.456695], [7.944541, 2.257045, 17.456301], [6.398996, 0.256988, 18.403948], [0.058825, 3.250617, 0.988529], [7.917781, 1.280526, 1.983596], [7.84524, 4.25336, 2.906633], [0.397313, 2.210582, 4.102533], [8.271675, 0.287078, 13.333254], [8.691737, 3.228086, 12.13776], [7.020016, 1.232208, 11.218683], [0.72438, 4.237323, 10.211293], [8.598029, 2.230038, 9.207646], [7.022737, 0.249513, 8.234115], [0.724212, 3.221994, 7.228458], [8.594665, 1.248703, 6.218466], [8.696082, 4.241368, 5.30305], [-0.02346, 8.224539, 14.533345], [1.642095, 6.23235, 15.444393], [1.631747, 9.239409, 16.451156], [0.065144, 7.240631, 17.463044], [7.94986, 5.274408, 18.429038], [1.633579, 8.243069, 1.001404], [0.071099, 6.263642, 1.999666], [-0.044329, 9.260033, 2.919851], [1.96613, 7.186208, 4.117464], [0.393665, 5.266463, 13.334582], [0.816317, 8.210338, 12.140224], [8.596384, 6.21383, 11.218209], [2.299845, 9.220774, 10.215167], [0.720448, 7.210577, 9.213046], [8.600097, 5.22922, 8.233455], [2.293216, 8.199123, 7.242352], [0.723112, 6.22788, 6.229418], [0.803204, 9.213786, 5.31389]]}, "relaxed_by_dft_angstrom": {"symbols": ["Mo", "Mo", "Mo", "Mo", "Mo", "Mo", "Mo", "Mo", "Mo", "Mo", "Mo", "Mo", "Mo", "Mo", "Mo", "Mo", "Mo", "Mo", "Mo", "Mo", "Mo", "Mo", "Mo", "Mo", "Mo", "Mo", "Mo", "Mo", "Mo", "Mo", "Mo", "Mo", "Mo", "Mo", "Mo", "Mo", "Mo", "Mo", "Mo", "Mo", "Mo", "Mo", "Ir", "Mo", "Mo", "Mo", "Mo", "Mo", "Mo", "Mo", "Mo", "Mo", "Mo", "Mo", "Mo", "Mo", "Mo", "Mo", "Mo", "Mo", "Mo", "Mo", "Mo", "Mo", "Mo", "Mo", "Mo", "Mo", "Mo", "Mo", "Mo", "Mo", "Mo", "Mo", "Mo", "Mo", "Mo", "Mo", "Mo", "Mo", "Mo", "Mo", "Mo", "Mo", "Mo", "Mo", "Mo", "Mo", "Mo", "Mo", "Mo", "Mo", "Mo", "Mo", "Mo", "Mo", "Mo", "Mo", "Mo", "Mo", "Mo", "Mo", "Mo", "Mo", "Mo", "Mo", "Mo", "Mo"], "cell": [[9.4533, 0.0, 0.0], [0.0, 9.964653, 0.0], [0.0, 0.0, 18.447028]], "positions": [[1.547793, 3.248298, 14.528304], [3.213624, 1.255543, 15.457806], [3.211129, 4.271658, 16.453988], [1.638333, 2.265755, 17.453726], [0.073401, 0.281847, 18.437891], [3.173301, 3.304498, 0.965719], [1.67725, 1.29819, 1.981772], [1.550614, 4.254821, 2.911593], [3.588432, 2.098549, 4.176358], [1.969366, 0.288711, 13.331747], [2.394376, 3.228089, 12.141506], [0.716182, 1.230348, 11.220378], [3.879938, 4.234056, 10.21199], [2.29958, 2.224716, 9.210376], [0.719823, 0.242998, 8.24308], [3.882252, 3.216618, 7.228494], [2.289352, 1.239629, 6.23293], [2.408012, 4.197436, 5.282293], [3.129743, 8.232123, 14.538112], [4.792129, 6.23871, 15.450612], [4.784416, 9.254641, 16.463786], [3.210874, 7.249368, 17.469059], [1.631179, 5.281212, 18.431909], [4.776282, 8.274997, 1.003955], [3.234849, 6.262876, 2.012766], [3.093278, 9.259305, 2.957322], [5.121828, 7.195881, 4.096058], [3.540631, 5.27108, 13.335077], [3.971329, 8.208025, 12.145141], [2.293589, 6.207809, 11.214622], [5.45412, 9.217392, 10.218584], [3.874909, 7.206046, 9.215354], [2.30159, 5.222547, 8.225367], [5.454208, 8.195014, 7.24297], [3.870268, 6.219342, 6.229483], [3.944651, 9.185401, 5.334181], [4.698533, 3.244341, 14.54043], [6.362671, 1.25529, 15.450065], [6.3609, 4.267794, 16.452132], [4.792589, 2.261534, 17.474651], [3.207318, 0.279925, 18.435316], [6.38211, 3.288235, 0.967311], [4.816585, 1.356874, 1.906215], [4.698738, 4.182009, 2.888296], [6.711355, 2.201012, 4.129916], [5.11786, 0.287654, 13.334836], [5.542483, 3.230246, 12.141709], [3.868011, 1.228533, 11.219382], [7.029047, 4.233887, 10.211967], [5.451898, 2.226502, 9.209684], [3.875034, 0.242447, 8.240692], [7.030502, 3.223231, 7.228863], [5.439346, 1.236001, 6.225388], [5.536286, 4.236589, 5.292904], [6.276893, 8.231221, 14.535408], [7.942489, 6.238676, 15.445264], [7.941046, 9.245783, 16.451209], [6.360018, 7.242112, 17.464191], [4.788998, 5.279947, 18.442145], [7.924879, 8.248415, 1.006336], [6.372862, 6.268921, 2.004124], [6.208603, 9.261831, 2.962081], [8.273718, 7.194599, 4.110727], [6.689651, 5.271783, 13.332755], [7.120933, 8.20894, 12.14472], [5.444621, 6.209557, 11.214597], [8.604615, 9.218614, 10.213444], [7.027183, 7.208284, 9.212163], [5.45239, 5.223617, 8.231132], [8.603194, 8.198258, 7.234592], [7.02158, 6.225446, 6.223597], [7.09819, 9.212044, 5.303054], [7.846629, 3.247927, 14.528306], [0.063177, 1.254728, 15.449119], [0.058387, 4.270058, 16.45408], [7.939426, 2.262755, 17.455713], [6.39727, 0.258997, 18.403611], [0.049442, 3.25499, 0.981305], [7.920298, 1.284372, 1.97742], [7.845904, 4.247555, 2.906834], [0.403463, 2.200421, 4.098347], [8.270682, 0.28638, 13.327874], [8.695547, 3.229336, 12.138674], [7.01809, 1.230244, 11.21922], [0.727358, 4.234541, 10.212082], [8.601493, 2.228122, 9.20923], [7.02647, 0.2475, 8.236892], [0.73028, 3.220258, 7.227101], [8.59599, 1.246154, 6.224316], [8.703727, 4.23296, 5.299125], [-0.02307, 8.229867, 14.538566], [1.643063, 6.236175, 15.445474], [1.628421, 9.244393, 16.449789], [0.06239, 7.246116, 17.465246], [7.946869, 5.28045, 18.429886], [1.632954, 8.249168, 1.004184], [0.0726, 6.268099, 1.997497], [-0.045722, 9.258083, 2.919179], [1.963068, 7.188096, 4.119458], [0.388047, 5.275201, 13.336169], [0.820133, 8.207961, 12.146059], [8.594667, 6.209829, 11.213294], [2.301246, 9.216894, 10.218025], [0.723688, 7.206207, 9.212941], [8.603872, 5.226716, 8.22885], [2.294732, 8.195367, 7.243145], [0.721846, 6.225492, 6.224521], [0.795559, 9.213718, 5.314956]]}}, {"cell": "clean Σ5(210) tilt boundary", "k_mesh": [4, 5, 2], "energy_eV": -417259.3642981963, "stress_GPa": [[2.1112, -0.0, -0.0], [-0.0, 2.8849, 0.6803], [-0.0, 0.6803, 0.0646]], "total_site_moment_bohr_magnetons": 0.0, "start_made_by": "relaxation in the learned potential PET-OMat", "start_angstrom": {"symbols": ["Mo", "Mo", "Mo", "Mo", "Mo", "Mo", "Mo", "Mo", "Mo", "Mo", "Mo", "Mo", "Mo", "Mo", "Mo", "Mo", "Mo", "Mo", "Mo", "Mo", "Mo", "Mo", "Mo", "Mo", "Mo", "Mo", "Mo", "Mo", "Mo", "Mo", "Mo", "Mo", "Mo", "Mo", "Mo", "Mo", "Mo", "Mo", "Mo", "Mo", "Mo", "Mo", "Mo", "Mo", "Mo", "Mo", "Mo", "Mo", "Mo", "Mo", "Mo", "Mo", "Mo", "Mo", "Mo", "Mo", "Mo", "Mo", "Mo", "Mo", "Mo", "Mo", "Mo", "Mo", "Mo", "Mo", "Mo", "Mo", "Mo", "Mo", "Mo", "Mo", "Mo", "Mo", "Mo", "Mo", "Mo", "Mo", "Mo", "Mo", "Mo", "Mo", "Mo", "Mo"], "cell": [[9.4533, 0.0, 0.0], [0.0, 7.046074, -0.0], [0.0, -3.053299, 20.233088]], "positions": [[2.997783, 3.640136, 15.778866], [1.420515, 1.489416, 16.31053], [2.972782, -0.55738, 17.06934], [1.408091, 4.330616, 17.81642], [2.986838, 2.212335, 18.487894], [1.411616, 0.116367, 19.184777], [2.984653, -1.9943, 19.892651], [1.409103, 5.977842, 0.371061], [2.987166, 3.867176, 1.078935], [1.411288, 1.771207, 1.775817], [2.983641, -0.347074, 2.447291], [1.397232, 4.540922, 3.194372], [2.996065, 2.494126, 3.953182], [1.422233, 0.343406, 4.484846], [1.345103, -1.209489, 15.034734], [1.476311, 3.193314, 13.77445], [9.368434, 0.974636, 13.608447], [1.586668, -1.137845, 12.573951], [9.403434, 3.758377, 11.776877], [1.529087, 1.619054, 11.233586], [9.423526, -0.430827, 10.546249], [1.545776, 4.414369, 9.717463], [9.406837, 2.364488, 9.030125], [1.525684, 0.225165, 8.486834], [0.011118, 5.121387, 7.689761], [1.490684, 3.008906, 6.655264], [9.354061, 0.790228, 6.489261], [2.920653, 5.193031, 5.228978], [6.148883, 3.640136, 15.778866], [4.571615, 1.489416, 16.31053], [6.123882, -0.55738, 17.06934], [4.559191, 4.330616, 17.81642], [6.137938, 2.212335, 18.487894], [4.562716, 0.116367, 19.184777], [6.135753, -1.9943, 19.892651], [4.560203, 5.977842, 0.371061], [6.138266, 3.867176, 1.078935], [4.562388, 1.771207, 1.775817], [6.134741, -0.347074, 2.447291], [4.548332, 4.540922, 3.194372], [6.147165, 2.494126, 3.953182], [4.573333, 0.343406, 4.484846], [4.496203, -1.209489, 15.034734], [4.627411, 3.193314, 13.77445], [3.066234, 0.974636, 13.608447], [4.737768, -1.137845, 12.573951], [3.101234, 3.758377, 11.776877], [4.680187, 1.619054, 11.233586], [3.121326, -0.430827, 10.546249], [4.696876, 4.414369, 9.717463], [3.104637, 2.364488, 9.030125], [4.676784, 0.225165, 8.486834], [3.162218, 5.121387, 7.689761], [4.641784, 3.008906, 6.655264], [3.051861, 0.790228, 6.489261], [6.071753, 5.193031, 5.228978], [9.299983, 3.640136, 15.778866], [7.722715, 1.489416, 16.31053], [9.274982, -0.55738, 17.06934], [7.710291, 4.330616, 17.81642], [9.289038, 2.212335, 18.487894], [7.713816, 0.116367, 19.184777], [9.286853, -1.9943, 19.892651], [7.711303, 5.977842, 0.371061], [9.289366, 3.867176, 1.078935], [7.713488, 1.771207, 1.775817], [9.285841, -0.347074, 2.447291], [7.699432, 4.540922, 3.194372], [9.298265, 2.494126, 3.953182], [7.724433, 0.343406, 4.484846], [7.647303, -1.209489, 15.034734], [7.778511, 3.193314, 13.77445], [6.217334, 0.974636, 13.608447], [7.888868, -1.137845, 12.573951], [6.252334, 3.758377, 11.776877], [7.831287, 1.619054, 11.233586], [6.272426, -0.430827, 10.546249], [7.847976, 4.414369, 9.717463], [6.255737, 2.364488, 9.030125], [7.827884, 0.225165, 8.486834], [6.313318, 5.121387, 7.689761], [7.792884, 3.008906, 6.655264], [6.202961, 0.790228, 6.489261], [9.222853, 5.193031, 5.228978]]}, "relaxed_by_dft_angstrom": {"symbols": ["Mo", "Mo", "Mo", "Mo", "Mo", "Mo", "Mo", "Mo", "Mo", "Mo", "Mo", "Mo", "Mo", "Mo", "Mo", "Mo", "Mo", "Mo", "Mo", "Mo", "Mo", "Mo", "Mo", "Mo", "Mo", "Mo", "Mo", "Mo", "Mo", "Mo", "Mo", "Mo", "Mo", "Mo", "Mo", "Mo", "Mo", "Mo", "Mo", "Mo", "Mo", "Mo", "Mo", "Mo", "Mo", "Mo", "Mo", "Mo", "Mo", "Mo", "Mo", "Mo", "Mo", "Mo", "Mo", "Mo", "Mo", "Mo", "Mo", "Mo", "Mo", "Mo", "Mo", "Mo", "Mo", "Mo", "Mo", "Mo", "Mo", "Mo", "Mo", "Mo", "Mo", "Mo", "Mo", "Mo", "Mo", "Mo", "Mo", "Mo", "Mo", "Mo", "Mo", "Mo"], "cell": [[9.4533, 0.0, 0.0], [0.0, 7.046074, 0.0], [0.0, -3.053299, 20.233088]], "positions": [[2.954539, 3.603822, 15.80185], [1.395892, 1.450351, 16.31299], [2.915157, -0.58458, 17.067866], [1.364966, 4.325785, 17.814678], [2.950247, 2.198098, 18.488725], [1.375812, 0.106427, 19.184645], [2.944017, -1.994581, 19.902513], [1.368467, 5.978123, 0.361198], [2.951362, 3.877115, 1.079066], [1.374697, 1.785444, 1.774987], [2.940516, -0.342243, 2.449033], [1.339607, 4.568123, 3.195846], [2.971442, 2.533191, 3.950722], [1.378989, 0.37972, 4.461862], [1.226199, -1.214053, 15.004457], [1.498674, 3.257589, 13.785637], [9.393061, 1.011698, 13.588055], [1.709827, -1.13447, 12.574357], [9.481789, 3.753177, 11.771745], [1.596245, 1.622353, 11.228971], [9.508416, -0.436899, 10.548384], [1.630666, 4.420441, 9.715327], [9.473995, 2.361189, 9.034741], [1.604039, 0.230365, 8.491966], [0.134277, 5.118012, 7.689355], [1.515311, 2.971844, 6.675657], [9.376424, 0.725953, 6.478075], [2.801749, 5.197595, 5.259254], [6.105639, 3.603822, 15.80185], [4.546992, 1.450351, 16.31299], [6.066257, -0.58458, 17.067866], [4.516066, 4.325785, 17.814678], [6.101347, 2.198098, 18.488725], [4.526912, 0.106427, 19.184645], [6.095117, -1.994581, 19.902513], [4.519567, 5.978123, 0.361198], [6.102462, 3.877115, 1.079066], [4.525797, 1.785444, 1.774987], [6.091616, -0.342243, 2.449033], [4.490707, 4.568123, 3.195846], [6.122542, 2.533191, 3.950722], [4.530089, 0.37972, 4.461862], [4.377299, -1.214053, 15.004457], [4.649774, 3.257589, 13.785637], [3.090861, 1.011698, 13.588055], [4.860927, -1.13447, 12.574357], [3.179589, 3.753177, 11.771745], [4.747345, 1.622353, 11.228971], [3.206216, -0.436899, 10.548384], [4.781766, 4.420441, 9.715327], [3.171795, 2.361189, 9.034741], [4.755139, 0.230365, 8.491966], [3.285377, 5.118012, 7.689355], [4.666411, 2.971844, 6.675657], [3.074224, 0.725953, 6.478075], [5.952849, 5.197595, 5.259254], [9.256739, 3.603822, 15.80185], [7.698092, 1.450351, 16.31299], [9.217357, -0.58458, 17.067866], [7.667166, 4.325785, 17.814678], [9.252447, 2.198098, 18.488725], [7.678012, 0.106427, 19.184645], [9.246217, -1.994581, 19.902513], [7.670667, 5.978123, 0.361198], [9.253562, 3.877115, 1.079066], [7.676897, 1.785444, 1.774987], [9.242716, -0.342243, 2.449033], [7.641807, 4.568123, 3.195846], [9.273642, 2.533191, 3.950722], [7.681189, 0.37972, 4.461862], [7.528399, -1.214053, 15.004457], [7.800874, 3.257589, 13.785637], [6.241961, 1.011698, 13.588055], [8.012027, -1.13447, 12.574357], [6.330689, 3.753177, 11.771745], [7.898445, 1.622353, 11.228971], [6.357316, -0.436899, 10.548384], [7.932866, 4.420441, 9.715327], [6.322895, 2.361189, 9.034741], [7.906239, 0.230365, 8.491966], [6.436477, 5.118012, 7.689355], [7.817511, 2.971844, 6.675657], [6.225324, 0.725953, 6.478075], [9.103949, 5.197595, 5.259254]]}}, {"cell": "Σ5(210) tilt boundary with one Ir", "site": "in place of one Mo, 0.2 Å from site 1, 12 neighbours at 2.54–3.13 Å and the next at 4.18", "energy_from_the_grain_eV": -1.775, "k_mesh": [4, 5, 2], "energy_eV": -424241.95138759253, "stress_GPa": [[2.5843, 0.0543, -0.1302], [0.0543, 2.9014, 0.2723], [-0.1302, 0.2723, 0.5527]], "total_site_moment_bohr_magnetons": 0.0, "start_made_by": "relaxation in the learned potential PET-OMat", "start_angstrom": {"symbols": ["Mo", "Mo", "Mo", "Mo", "Mo", "Mo", "Mo", "Mo", "Mo", "Mo", "Mo", "Mo", "Mo", "Mo", "Mo", "Mo", "Mo", "Mo", "Mo", "Mo", "Mo", "Mo", "Mo", "Mo", "Mo", "Mo", "Ir", "Mo", "Mo", "Mo", "Mo", "Mo", "Mo", "Mo", "Mo", "Mo", "Mo", "Mo", "Mo", "Mo", "Mo", "Mo", "Mo", "Mo", "Mo", "Mo", "Mo", "Mo", "Mo", "Mo", "Mo", "Mo", "Mo", "Mo", "Mo", "Mo", "Mo", "Mo", "Mo", "Mo", "Mo", "Mo", "Mo", "Mo", "Mo", "Mo", "Mo", "Mo", "Mo", "Mo", "Mo", "Mo", "Mo", "Mo", "Mo", "Mo", "Mo", "Mo", "Mo", "Mo", "Mo", "Mo", "Mo", "Mo"], "cell": [[9.4533, 0.0, 0.0], [0.0, 7.046074, 0.0], [0.0, -3.053299, 20.233088]], "positions": [[2.950278, 3.580202, 15.816319], [1.390706, 1.4248, 16.318799], [2.901428, -0.614883, 17.081742], [1.354367, 4.296273, 17.828069], [2.93994, 2.166215, 18.497348], [1.364001, 0.074875, 19.196482], [2.930946, -2.028178, 19.913903], [1.35428, 5.940027, 0.377816], [2.936122, 3.841267, 1.085619], [1.360183, 1.744025, 1.791298], [2.933344, -0.382884, 2.450551], [1.318488, 4.5266, 3.220781], [2.946233, 2.484934, 3.943136], [1.371833, 0.328754, 4.479548], [1.201255, -1.222323, 15.004707], [1.511422, 3.267749, 13.791214], [9.411137, 1.023713, 13.577477], [1.741095, -1.114924, 12.579656], [9.509115, 3.767191, 11.768773], [1.620382, 1.645774, 11.223539], [9.53897, -0.404152, 10.546234], [1.659842, 4.450186, 9.714934], [9.499106, 2.395802, 8.98593], [1.633679, 0.265512, 8.50438], [0.18382, 5.209639, 7.728941], [1.510857, 3.123697, 6.705012], [9.374306, 0.868469, 6.488287], [2.770286, 5.199038, 5.258333], [6.102906, 3.581786, 15.816426], [4.542091, 1.425558, 16.318633], [6.054388, -0.613945, 17.08002], [4.506877, 4.297139, 17.82649], [6.091968, 2.165855, 18.497588], [4.517204, 0.07611, 19.19627], [6.082835, -2.029743, 19.910479], [4.505801, 5.942705, 0.376415], [6.089087, 3.841644, 1.088718], [4.511105, 1.747117, 1.785178], [6.066444, -0.381246, 2.454465], [4.47403, 4.531194, 3.210653], [6.109321, 2.497477, 3.945863], [4.519054, 0.354303, 4.502203], [4.350829, -1.221917, 15.008446], [4.6635, 3.26459, 13.79301], [3.107653, 1.022681, 13.60101], [4.897602, -1.119521, 12.581773], [3.203926, 3.77281, 11.782233], [4.772684, 1.640459, 11.236304], [3.247051, -0.416859, 10.561511], [4.815899, 4.443535, 9.725659], [3.194003, 2.392555, 9.043275], [4.7794, 0.265096, 8.479394], [3.340386, 5.185024, 7.705936], [4.674609, 3.01338, 6.711855], [3.052756, 0.818481, 6.485274], [5.907313, 5.225837, 5.282406], [9.253278, 3.579868, 15.817683], [7.693529, 1.425813, 16.32017], [9.204428, -0.615261, 17.081854], [7.657955, 4.297583, 17.828218], [9.241976, 2.164229, 18.501524], [7.66824, 0.074483, 19.198873], [9.234286, -2.029345, 19.916158], [7.6578, 5.942147, 0.378365], [9.237639, 3.839856, 1.102839], [7.663028, 1.746552, 1.79272], [9.229105, -0.369281, 2.473716], [7.627439, 4.532127, 3.232487], [9.259111, 2.492691, 3.984208], [7.662101, 0.336777, 4.474336], [7.505275, -1.220073, 15.003479], [7.816369, 3.266505, 13.792493], [6.26018, 1.023185, 13.600715], [8.051409, -1.122383, 12.577136], [6.356564, 3.766618, 11.780622], [7.927978, 1.640843, 11.226561], [6.380892, -0.418401, 10.567513], [7.970779, 4.43953, 9.719906], [6.36188, 2.380037, 9.036282], [7.925433, 0.250272, 8.508051], [6.490698, 5.16811, 7.723188], [7.80534, 3.140894, 6.271196], [6.261941, 0.818717, 6.491895], [9.078454, 5.24281, 5.269288]]}, "relaxed_by_dft_angstrom": {"symbols": ["Mo", "Mo", "Mo", "Mo", "Mo", "Mo", "Mo", "Mo", "Mo", "Mo", "Mo", "Mo", "Mo", "Mo", "Mo", "Mo", "Mo", "Mo", "Mo", "Mo", "Mo", "Mo", "Mo", "Mo", "Mo", "Mo", "Ir", "Mo", "Mo", "Mo", "Mo", "Mo", "Mo", "Mo", "Mo", "Mo", "Mo", "Mo", "Mo", "Mo", "Mo", "Mo", "Mo", "Mo", "Mo", "Mo", "Mo", "Mo", "Mo", "Mo", "Mo", "Mo", "Mo", "Mo", "Mo", "Mo", "Mo", "Mo", "Mo", "Mo", "Mo", "Mo", "Mo", "Mo", "Mo", "Mo", "Mo", "Mo", "Mo", "Mo", "Mo", "Mo", "Mo", "Mo", "Mo", "Mo", "Mo", "Mo", "Mo", "Mo", "Mo", "Mo", "Mo", "Mo"], "cell": [[9.4533, 0.0, 0.0], [0.0, 7.046074, 0.0], [0.0, -3.053299, 20.233088]], "positions": [[2.954069, 3.568332, 15.820536], [1.388502, 1.414261, 16.317072], [2.896545, -0.623027, 17.079356], [1.350799, 4.285308, 17.831471], [2.934474, 2.155242, 18.500312], [1.357966, 0.063304, 19.193993], [2.923175, -2.041054, 19.911993], [1.348942, 5.926005, 0.381111], [2.926395, 3.828267, 1.087992], [1.351781, 1.723528, 1.788852], [2.925185, -0.393298, 2.460617], [1.319792, 4.501324, 3.227011], [2.931196, 2.455298, 3.936636], [1.375399, 0.300514, 4.501011], [1.201706, -1.242385, 15.002815], [1.525847, 3.254104, 13.790976], [9.407384, 1.023311, 13.569813], [1.724106, -1.097124, 12.576808], [9.516717, 3.794517, 11.770039], [1.630102, 1.663946, 11.217585], [9.54159, -0.384776, 10.537793], [1.673633, 4.46525, 9.713488], [9.511972, 2.42518, 8.994969], [1.639889, 0.288435, 8.487104], [0.191688, 5.22992, 7.717916], [1.51318, 3.12291, 6.677704], [9.380955, 0.931423, 6.493218], [2.786831, 5.184001, 5.256798], [6.108134, 3.571934, 15.82313], [4.540151, 1.417317, 16.317178], [6.050991, -0.62094, 17.075357], [4.503578, 4.288302, 17.831141], [6.085395, 2.155047, 18.501353], [4.510734, 0.065803, 19.195295], [6.0736, -2.041465, 19.91004], [4.499639, 5.927811, 0.381439], [6.07802, 3.828617, 1.089753], [4.504153, 1.730763, 1.784116], [6.067762, -0.389502, 2.464091], [4.478895, 4.509882, 3.220781], [6.092236, 2.468549, 3.94741], [4.516028, 0.325563, 4.503728], [4.360012, -1.242512, 15.004766], [4.680462, 3.256192, 13.794042], [3.107842, 1.020852, 13.592821], [4.882768, -1.103661, 12.57915], [3.213038, 3.803057, 11.793795], [4.782233, 1.659691, 11.238964], [3.244622, -0.389642, 10.558813], [4.823423, 4.461732, 9.729181], [3.209912, 2.422306, 9.045983], [4.781452, 0.283082, 8.488343], [3.337488, 5.214859, 7.708344], [4.680689, 3.058993, 6.701214], [3.056179, 0.882999, 6.488284], [5.927573, 5.223573, 5.273059], [9.257177, 3.567825, 15.822164], [7.691735, 1.415283, 16.320898], [9.199964, -0.623345, 17.078778], [7.654664, 4.287219, 17.83319], [9.23577, 2.152645, 18.505759], [7.661368, 0.062634, 19.201202], [9.226426, -2.040075, 19.914787], [7.651124, 5.929906, 0.383872], [9.227938, 3.82536, 1.108056], [7.653208, 1.728559, 1.796831], [9.226302, -0.383051, 2.479759], [7.628224, 4.510463, 3.238489], [9.245121, 2.462077, 3.97591], [7.660685, 0.313104, 4.503762], [7.514193, -1.238046, 14.999897], [7.832904, 3.25275, 13.795314], [6.258863, 1.025022, 13.592501], [8.035288, -1.108204, 12.566458], [6.366037, 3.796281, 11.789399], [7.936791, 1.659538, 11.223506], [6.386051, -0.392476, 10.558478], [7.97945, 4.453787, 9.707143], [6.367394, 2.401784, 9.040026], [7.927251, 0.276632, 8.489765], [6.487334, 5.191112, 7.716573], [7.796858, 3.135008, 6.267289], [6.248032, 0.862584, 6.501884], [9.098269, 5.23811, 5.25954]]}}, {"cell": "Σ5(210) tilt boundary with one Ir", "site": "in place of one Mo, 0.2 Å from site 3, 12 neighbours at 2.54–3.25 Å and the next at 3.86", "energy_from_the_grain_eV": -1.514, "k_mesh": [4, 5, 2], "energy_eV": -424241.694055078, "stress_GPa": [[2.4207, 0.0286, 0.1659], [0.0286, 3.1755, 0.3053], [0.1659, 0.3053, 0.0672]], "total_site_moment_bohr_magnetons": 0.0, "start_made_by": "relaxation in the learned potential PET-OMat", "start_angstrom": {"symbols": ["Mo", "Mo", "Mo", "Mo", "Mo", "Mo", "Mo", "Mo", "Mo", "Mo", "Mo", "Mo", "Mo", "Mo", "Mo", "Mo", "Mo", "Mo", "Mo", "Mo", "Mo", "Mo", "Mo", "Mo", "Mo", "Mo", "Mo", "Mo", "Mo", "Mo", "Mo", "Mo", "Mo", "Mo", "Mo", "Mo", "Mo", "Mo", "Mo", "Mo", "Mo", "Mo", "Mo", "Mo", "Mo", "Mo", "Mo", "Mo", "Mo", "Mo", "Mo", "Mo", "Mo", "Mo", "Mo", "Ir", "Mo", "Mo", "Mo", "Mo", "Mo", "Mo", "Mo", "Mo", "Mo", "Mo", "Mo", "Mo", "Mo", "Mo", "Mo", "Mo", "Mo", "Mo", "Mo", "Mo", "Mo", "Mo", "Mo", "Mo", "Mo", "Mo", "Mo", "Mo"], "cell": [[9.4533, 0.0, 0.0], [0.0, 7.046074, 0.0], [0.0, -3.053299, 20.233088]], "positions": [[2.990687, 3.590416, 15.810994], [1.433373, 1.43888, 16.318785], [2.976283, -0.600197, 17.080812], [1.414824, 4.308868, 17.828439], [2.996666, 2.182278, 18.49448], [1.422167, 0.090853, 19.198057], [2.993469, -2.014309, 19.912945], [1.417317, 5.959145, 0.384007], [2.984213, 3.857289, 1.073685], [1.421376, 1.765349, 1.79443], [2.987463, -0.358228, 2.466653], [1.400316, 4.550791, 3.257255], [3.000158, 2.53918, 3.955765], [1.414697, 0.335549, 4.48889], [1.338973, -1.219659, 15.020654], [1.480343, 3.274353, 13.79145], [9.359453, 1.020597, 13.584794], [1.581167, -1.119164, 12.584228], [9.411631, 3.766989, 11.778305], [1.525107, 1.637203, 11.237933], [9.41968, -0.419665, 10.555163], [1.542864, 4.435697, 9.738121], [9.402056, 2.377486, 9.037478], [1.536331, 0.264357, 8.496286], [0.050037, 5.142134, 7.72195], [1.482639, 3.010529, 6.633664], [9.354102, 0.755742, 6.478759], [3.047782, 5.20821, 5.280143], [6.141347, 3.590786, 15.81026], [4.58452, 1.438593, 16.318134], [6.126966, -0.599635, 17.078443], [4.566112, 4.311456, 17.824321], [6.148026, 2.1837, 18.496675], [4.573049, 0.090935, 19.194458], [6.143967, -2.011104, 19.915492], [4.56704, 5.964032, 0.369996], [6.148817, 3.862495, 1.08563], [4.573677, 1.771658, 1.790764], [6.141474, -0.350366, 2.457935], [4.538736, 4.552281, 3.16926], [6.160023, 2.564473, 3.975919], [4.572853, 0.388316, 4.470125], [4.487754, -1.219934, 15.014928], [4.632773, 3.272014, 13.789701], [3.059126, 1.020597, 13.584794], [4.736247, -1.121112, 12.573303], [3.114331, 3.766989, 11.778305], [4.677732, 1.636856, 11.227497], [3.119348, -0.419665, 10.555163], [4.69972, 4.43379, 9.707591], [3.101458, 2.377486, 9.037478], [4.686026, 0.234773, 8.491296], [3.112298, 5.142134, 7.72195], [4.654637, 2.983791, 6.683768], [3.059884, 0.755742, 6.478759], [6.065623, 5.213856, 5.189766], [9.292008, 3.590416, 15.810994], [7.735527, 1.438593, 16.318134], [9.277649, -0.600197, 17.080812], [7.716837, 4.311456, 17.824321], [9.299386, 2.182278, 18.49448], [7.724586, 0.090935, 19.194458], [9.294465, -2.014309, 19.912945], [7.720894, 5.964032, 0.369996], [9.313421, 3.857289, 1.073685], [7.722376, 1.771658, 1.790764], [9.295486, -0.358228, 2.466653], [7.715196, 4.552281, 3.16926], [9.319889, 2.53918, 3.955765], [7.709842, 0.388316, 4.470125], [7.643493, -1.219934, 15.014928], [7.781213, 3.272014, 13.789701], [6.209289, 1.018155, 13.57586], [7.879388, -1.121112, 12.573303], [6.262981, 3.764534, 11.774681], [7.825783, 1.636856, 11.227497], [6.269514, -0.427813, 10.539169], [7.839309, 4.43379, 9.707591], [6.251757, 2.378129, 9.029243], [7.839937, 0.234773, 8.491296], [6.307817, 5.151665, 7.662061], [7.763942, 2.983791, 6.683768], [6.206993, 0.732024, 6.480249], [9.083465, 5.20821, 5.280143]]}, "relaxed_by_dft_angstrom": {"symbols": ["Mo", "Mo", "Mo", "Mo", "Mo", "Mo", "Mo", "Mo", "Mo", "Mo", "Mo", "Mo", "Mo", "Mo", "Mo", "Mo", "Mo", "Mo", "Mo", "Mo", "Mo", "Mo", "Mo", "Mo", "Mo", "Mo", "Mo", "Mo", "Mo", "Mo", "Mo", "Mo", "Mo", "Mo", "Mo", "Mo", "Mo", "Mo", "Mo", "Mo", "Mo", "Mo", "Mo", "Mo", "Mo", "Mo", "Mo", "Mo", "Mo", "Mo", "Mo", "Mo", "Mo", "Mo", "Mo", "Ir", "Mo", "Mo", "Mo", "Mo", "Mo", "Mo", "Mo", "Mo", "Mo", "Mo", "Mo", "Mo", "Mo", "Mo", "Mo", "Mo", "Mo", "Mo", "Mo", "Mo", "Mo", "Mo", "Mo", "Mo", "Mo", "Mo", "Mo", "Mo"], "cell": [[9.4533, 0.0, 0.0], [0.0, 7.046074, 0.0], [0.0, -3.053299, 20.233088]], "positions": [[2.961683, 3.561123, 15.82498], [1.39904, 1.409232, 16.322343], [2.911162, -0.631348, 17.085966], [1.36586, 4.279548, 17.837722], [2.950647, 2.145352, 18.500487], [1.376921, 0.05331, 19.202194], [2.946602, -2.053857, 19.911677], [1.371852, 5.92105, 0.379242], [2.940437, 3.814846, 1.08021], [1.375004, 1.713405, 1.788746], [2.951233, -0.39922, 2.471523], [1.361576, 4.505233, 3.223878], [2.964678, 2.468911, 3.940719], [1.385462, 0.271803, 4.509037], [1.22289, -1.235346, 15.011273], [1.510636, 3.282735, 13.798684], [9.39792, 1.043023, 13.550309], [1.688758, -1.077517, 12.577373], [9.483579, 3.821107, 11.784494], [1.597438, 1.694073, 11.233783], [9.501322, -0.369659, 10.544564], [1.626706, 4.491516, 9.734142], [9.475342, 2.436096, 9.026141], [1.603847, 0.327039, 8.495734], [0.155841, 5.206546, 7.700723], [1.485562, 3.1011, 6.212982], [9.363356, 0.821163, 6.486325], [2.875818, 5.193915, 5.253942], [6.112778, 3.560162, 15.823658], [4.549764, 1.407823, 16.316169], [6.060589, -0.633732, 17.085804], [4.516234, 4.277817, 17.836749], [6.100251, 2.147194, 18.4997], [4.528775, 0.052514, 19.199237], [6.094602, -2.047908, 19.922599], [4.52107, 5.918629, 0.385181], [6.100056, 3.824297, 1.09325], [4.530321, 1.715898, 1.806277], [6.102307, -0.392757, 2.47079], [4.496829, 4.493178, 3.215863], [6.11445, 2.498583, 3.970511], [4.553792, 0.28065, 4.520929], [4.372779, -1.235689, 15.013489], [4.665799, 3.284425, 13.801744], [3.091897, 1.046091, 13.574], [4.848547, -1.074767, 12.58622], [3.180184, 3.823009, 11.791356], [4.754692, 1.68812, 11.240643], [3.202582, -0.361386, 10.565591], [4.787206, 4.487859, 9.726729], [3.172331, 2.445706, 9.035665], [4.744447, 0.296001, 8.510284], [3.241156, 5.218112, 7.741374], [4.667696, 3.060311, 6.734025], [3.082149, 0.867651, 6.480467], [6.126039, 5.179333, 5.175021], [9.26391, 3.562704, 15.825136], [7.700322, 1.408207, 16.31751], [9.213531, -0.630887, 17.079882], [7.665995, 4.280967, 17.833227], [9.25396, 2.144793, 18.495381], [7.67814, 0.056586, 19.19487], [9.2442, -2.051066, 19.908115], [7.67233, 5.924427, 0.3758], [9.259231, 3.818562, 1.075327], [7.671589, 1.732062, 1.790842], [9.254607, -0.391365, 2.470539], [7.6822, 4.508501, 3.176654], [9.277984, 2.484157, 3.943051], [7.691387, 0.342181, 4.48652], [7.523449, -1.236934, 15.00531], [7.819276, 3.281436, 13.798932], [6.246129, 1.044071, 13.580375], [7.99559, -1.077642, 12.574555], [6.33608, 3.815697, 11.786223], [7.902768, 1.686038, 11.22847], [6.355018, -0.377305, 10.55341], [7.922833, 4.481387, 9.707116], [6.31883, 2.427792, 9.04017], [7.891539, 0.276208, 8.494956], [6.374751, 5.207903, 7.699796], [7.812257, 3.046268, 6.725273], [6.206719, 0.797003, 6.500259], [9.076065, 5.190345, 5.277505]]}}, {"cell": "Σ5(210) tilt boundary with one Ir", "site": "in place of one Mo, 0.2 Å from site 4, 12 neighbours at 2.52–3.25 Å and the next at 3.84", "energy_from_the_grain_eV": -1.505, "k_mesh": [4, 5, 2], "energy_eV": -424241.6849189904, "stress_GPa": [[2.4257, 0.0534, 0.1853], [0.0534, 3.1747, 0.2195], [0.1853, 0.2195, -0.0244]], "total_site_moment_bohr_magnetons": 0.0, "start_made_by": "relaxation in the learned potential PET-OMat", "start_angstrom": {"symbols": ["Mo", "Mo", "Mo", "Mo", "Mo", "Mo", "Mo", "Mo", "Mo", "Mo", "Mo", "Mo", "Mo", "Mo", "Mo", "Mo", "Mo", "Mo", "Mo", "Mo", "Mo", "Mo", "Mo", "Mo", "Ir", "Mo", "Mo", "Mo", "Mo", "Mo", "Mo", "Mo", "Mo", "Mo", "Mo", "Mo", "Mo", "Mo", "Mo", "Mo", "Mo", "Mo", "Mo", "Mo", "Mo", "Mo", "Mo", "Mo", "Mo", "Mo", "Mo", "Mo", "Mo", "Mo", "Mo", "Mo", "Mo", "Mo", "Mo", "Mo", "Mo", "Mo", "Mo", "Mo", "Mo", "Mo", "Mo", "Mo", "Mo", "Mo", "Mo", "Mo", "Mo", "Mo", "Mo", "Mo", "Mo", "Mo", "Mo", "Mo", "Mo", "Mo", "Mo", "Mo"], "cell": [[9.4533, 0.0, 0.0], [0.0, 7.046074, 0.0], [0.0, -3.053299, 20.233088]], "positions": [[2.989268, 3.579829, 15.820568], [1.433375, 1.424195, 16.320007], [2.975285, -0.61727, 17.086453], [1.414113, 4.290303, 17.831773], [2.995821, 2.161212, 18.500122], [1.420997, 0.067902, 19.199076], [2.992747, -2.035788, 19.915977], [1.415931, 5.931261, 0.379368], [2.994711, 3.83516, 1.088567], [1.420564, 1.735242, 1.788702], [2.988147, -0.385219, 2.458606], [1.396719, 4.519702, 3.233667], [3.007599, 2.481408, 3.942194], [1.414341, 0.311278, 4.492616], [1.335076, -1.220917, 15.021248], [1.479566, 3.283897, 13.797577], [9.36039, 1.036009, 13.560773], [1.580823, -1.091, 12.581075], [9.414082, 3.798081, 11.78578], [1.520365, 1.675056, 11.225666], [9.420615, -0.376239, 10.55788], [1.558399, 4.464906, 9.763041], [9.402858, 2.465511, 8.9948], [1.538733, 0.309619, 8.506714], [0.005618, 5.200468, 7.81196], [1.47486, 3.02298, 6.293683], [9.358094, 0.759669, 6.490964], [2.967836, 5.188525, 5.256678], [6.142328, 3.579829, 15.820568], [4.584474, 1.425186, 16.318763], [6.127548, -0.61727, 17.086453], [4.565925, 4.291785, 17.828652], [6.149133, 2.161212, 18.500122], [4.573268, 0.070542, 19.194441], [6.144089, -2.035788, 19.915977], [4.568418, 5.93484, 0.370247], [6.151825, 3.83516, 1.088567], [4.572477, 1.738846, 1.778682], [6.143702, -0.385219, 2.458606], [4.551417, 4.524999, 3.188642], [6.161349, 2.481408, 3.942194], [4.565798, 0.347716, 4.482433], [4.490074, -1.224494, 15.022724], [4.631444, 3.275212, 13.796622], [3.057772, 1.03374, 13.591739], [4.732268, -1.090016, 12.57904], [3.121882, 3.797568, 11.803138], [4.676208, 1.669044, 11.228269], [3.119604, -0.38462, 10.550823], [4.693965, 4.474255, 9.715361], [3.105396, 2.434934, 9.037542], [4.687432, 0.258643, 8.489895], [3.078243, 5.178115, 7.713827], [4.63374, 3.060122, 6.779612], [3.052002, 0.781542, 6.491741], [6.012312, 5.188525, 5.256678], [9.292448, 3.577387, 15.821906], [7.735573, 1.424195, 16.320007], [9.278067, -0.619038, 17.090789], [7.717737, 4.290303, 17.831773], [9.299127, 2.158428, 18.502304], [7.725539, 0.067902, 19.199076], [9.295068, -2.040433, 19.918325], [7.720905, 5.931261, 0.379368], [9.299918, 3.832487, 1.09843], [7.72439, 1.735242, 1.788702], [9.292575, -0.39475, 2.479164], [7.706115, 4.519702, 3.233667], [9.311124, 2.478884, 3.949505], [7.717255, 0.311278, 4.492616], [7.645071, -1.220917, 15.021248], [7.783321, 3.283897, 13.797577], [6.209707, 1.03374, 13.591739], [7.883713, -1.091, 12.581075], [6.252982, 3.797568, 11.803138], [7.832051, 1.675056, 11.225666], [6.268326, -0.38462, 10.550823], [7.829531, 4.464906, 9.763041], [6.24702, 2.434934, 9.037542], [7.836131, 0.309619, 8.506714], [6.386293, 5.178115, 7.713827], [7.79262, 3.02298, 6.293683], [6.210885, 0.781542, 6.491741], [9.216724, 5.194195, 5.337486]]}, "relaxed_by_dft_angstrom": {"symbols": ["Mo", "Mo", "Mo", "Mo", "Mo", "Mo", "Mo", "Mo", "Mo", "Mo", "Mo", "Mo", "Mo", "Mo", "Mo", "Mo", "Mo", "Mo", "Mo", "Mo", "Mo", "Mo", "Mo", "Mo", "Ir", "Mo", "Mo", "Mo", "Mo", "Mo", "Mo", "Mo", "Mo", "Mo", "Mo", "Mo", "Mo", "Mo", "Mo", "Mo", "Mo", "Mo", "Mo", "Mo", "Mo", "Mo", "Mo", "Mo", "Mo", "Mo", "Mo", "Mo", "Mo", "Mo", "Mo", "Mo", "Mo", "Mo", "Mo", "Mo", "Mo", "Mo", "Mo", "Mo", "Mo", "Mo", "Mo", "Mo", "Mo", "Mo", "Mo", "Mo", "Mo", "Mo", "Mo", "Mo", "Mo", "Mo", "Mo", "Mo", "Mo", "Mo", "Mo", "Mo"], "cell": [[9.4533, 0.0, 0.0], [0.0, 7.046074, 0.0], [0.0, -3.053299, 20.233088]], "positions": [[2.960497, 3.551552, 15.831045], [1.402378, 1.395494, 16.315699], [2.904929, -0.645138, 17.085334], [1.363231, 4.266712, 17.837495], [2.948182, 2.132155, 18.502915], [1.374799, 0.04141, 19.195406], [2.942807, -2.062464, 19.913848], [1.367904, 5.904743, 0.380696], [2.946357, 3.807174, 1.092316], [1.368964, 1.704814, 1.78273], [2.948165, -0.406845, 2.459655], [1.352455, 4.489102, 3.22984], [2.959945, 2.442448, 3.93579], [1.390065, 0.280793, 4.495956], [1.200852, -1.243146, 15.003288], [1.527932, 3.279241, 13.800415], [9.401999, 1.048352, 13.537448], [1.691594, -1.060061, 12.5693], [9.491356, 3.846581, 11.787547], [1.604793, 1.709677, 11.208347], [9.513083, -0.336293, 10.550022], [1.657306, 4.495941, 9.736679], [9.485152, 2.507474, 8.995523], [1.588487, 0.306884, 8.481856], [0.026082, 5.228952, 7.804498], [1.471759, 3.068549, 6.246878], [9.385933, 0.81144, 6.485829], [2.889385, 5.186354, 5.243489], [6.113703, 3.557064, 15.831276], [4.550897, 1.397252, 16.310256], [6.057476, -0.644024, 17.088329], [4.514072, 4.266704, 17.835598], [6.101439, 2.133375, 18.50291], [4.527322, 0.044868, 19.191832], [6.090717, -2.065269, 19.919633], [4.52131, 5.903562, 0.380142], [6.099186, 3.805289, 1.092939], [4.525665, 1.711425, 1.782174], [6.098115, -0.413433, 2.475165], [4.51314, 4.492857, 3.214353], [6.112858, 2.437257, 3.94486], [4.530359, 0.304664, 4.499727], [4.357597, -1.243335, 15.011569], [4.677225, 3.264422, 13.803052], [3.096228, 1.047651, 13.584239], [4.850482, -1.061834, 12.583678], [3.196375, 3.849085, 11.813437], [4.759714, 1.70674, 11.237955], [3.20832, -0.340598, 10.556137], [4.79418, 4.514281, 9.736886], [3.180306, 2.484644, 9.037839], [4.75631, 0.303954, 8.502899], [3.274372, 5.236936, 7.734263], [4.656846, 3.119625, 6.788274], [3.061273, 0.879416, 6.50616], [5.965532, 5.174121, 5.27894], [9.267221, 3.54898, 15.835583], [7.701634, 1.396583, 16.317643], [9.210428, -0.644138, 17.090273], [7.665682, 4.266789, 17.837348], [9.249979, 2.130435, 18.507966], [7.676852, 0.041747, 19.200785], [9.242436, -2.066374, 19.91332], [7.670138, 5.903528, 0.384982], [9.247489, 3.8017, 1.099155], [7.674342, 1.701443, 1.791821], [9.245594, -0.416838, 2.47238], [7.669007, 4.484228, 3.241099], [9.266752, 2.429948, 3.938893], [7.693258, 0.258929, 4.511171], [7.516381, -1.238915, 15.007062], [7.830411, 3.287904, 13.810212], [6.250084, 1.049996, 13.587705], [7.998219, -1.059888, 12.573517], [6.334606, 3.845226, 11.816932], [7.918816, 1.720527, 11.231322], [6.355815, -0.338134, 10.55598], [7.925466, 4.503871, 9.770229], [6.325785, 2.487332, 9.040146], [7.901388, 0.364811, 8.515102], [6.500929, 5.234043, 7.710159], [7.770706, 3.044547, 6.245003], [6.213786, 0.831304, 6.501214], [9.20063, 5.186282, 5.296458]]}}], "run_times": ["r²SCAN equation of state in the DFT code (1 atoms): 13 s on 16 vCPUs (Intel Xeon).", "vibrations with the learned potential PET-OMat (128 atoms): 84 s on 16 vCPUs (AMD EPYC).", "search for sites, and vibrations, with the learned potential PET-OMat, 4 runs (84 to 128 atoms): 87 to 250 s each on 16 vCPUs (AMD EPYC).", "r²SCAN relaxation, 10 runs (84 to 128 atoms): 46 to 2,120 s each on 16 vCPUs (AMD EPYC, Intel Xeon).", "search for the boundary's structure with the learned potential PET-OMat, 3 runs (84 to 108 atoms): 34 to 50 s each on 16 vCPUs (AMD EPYC).", "r²SCAN relaxation, 3 runs (96 atoms): 144 to 316 s each on 60 vCPUs (AMD EPYC)."]}